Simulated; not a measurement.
{"material": "Al in Pt at 750 K", "family": "solutes at the grain boundaries of a chip's metals", "design": {"metal": "Pt", "solute": "Al", "kelvin": 750}, "subject": "A solute's segregation to high-angle grain boundaries of a metal", "method": "The DFT code: r²SCAN with PAW at 420 eV and Gaussian smearing of 0.2 eV, extrapolated to none, with spin where the host is Ni, and a starting spin on solutes that may keep one. One solute lies in a cube of 108 atoms, or at one of three high-angle boundaries in a periodic bicrystal of 88 to 100. The learned potential PET-OMat (or PET-MAD, for O and F in Ni) picks up to four sites at each, and DFT relaxes them. The boundaries' widths, the harmonic vibrations and the thermal expansion come from such a potential. White and Coghlan's isotherm combines the sites. Each energy is corrected, from DFT's stress, for the strain that the cell would release if the grain could swell or the boundary widen. The boundary's stiffness is the potential's.", "check_against_measurements": {"summary": "Fourteen pairs, eleven in Cu or Ni and one each in Al, Pt and Nb, were compared with tracer diffusion, Auger spectra, microanalysis and boundary energies (among them Divinski and co-workers' on Ag, Bi, Ge and Ni in Cu), whose methods can differ by 0.3 eV, and by 0.9 for Fe in Cu. The change between two solutes, which was tested only in Cu and Ni, was 0.28 eV off, against 0.46 for predicting no change (in Cu alone, 0.27 against 0.34), with 17 of 18 large changes in the right direction, and our values were on average 0.2 eV too strong, and up to 0.5, or 0.7 for Co in Nb, a metal that isn't offered because one of our boundaries in it is unsound. The measured values were about 0.6 of ours, so the error grows with the strength, and none stronger than −1.1 eV was checked outside Fe. In Fe, which isn't offered, ten pairs did worse than predicting no change (0.55 against 0.35). Six more pairs, whose measurements are probably only bounds, came out 0.2 to 0.7 eV stronger than those, and nothing checks a solute in Ag, the deepest site or the added volume. The clean boundaries' energies, which the reports print, failed a check against hot metals (0.92 J/m² in Cu, against 0.63).", "properties": {"free energy of segregation to the boundaries": {"bar": "missed, with an error in a change of 0.28 eV on the fourteen pairs that we picked after seeing the measurements and before calculating, which is just at the bar and beats the 0.46 of predicting no change, and of 0.47 eV, with 12 of 18 large changes in the right direction, under the rules as first written, where predicting no change gives 0.39", "least_change_taken_as_resolved": "0.55 eV"}}, "failed": {"a clean boundary's energy": "an error in a change of 0.60 in the logarithm, against a bar of 0.30 and 0.50 for predicting no change"}}, "limits": "Three ordered boundaries stand for a polycrystal's. The sites fill independently, so solutes neither attract nor repel one another, beyond their own images 7 to 10 Å away. Whether the solute would dissolve or precipitate isn't tested. A site is set aside if the boundary rebuilds around it and stays so without the solute. In the small cell one grain can slide about 1 Å towards a solute. Such sites are kept, and their number is rough. A solute with no preference comes out near −0.05 eV, since the sites that are counted can make several monolayers. A solute with spin starts from one state in each cell, and no lower one is sought. In test cells of non-magnetic metals, of which only Cu's had a grain boundary, other starts lowered none by more than 0.13 eV, except Co in Au (0.7 eV).", "values": [{"property": "volume that one dissolved atom adds", "value": -2.004, "unit": "Å³"}, {"property": "free energy of segregation to the boundaries", "value": 0.026, "unit": "eV"}, {"property": "segregation energy at the deepest site that was calculated", "value": -0.358, "unit": "eV"}], "free_energy_of_segregation_eV_by_kelvin": {"400": -0.081, "500": -0.045, "600": -0.015, "700": 0.013, "800": 0.039, "900": 0.062}, "report": "Pt is fcc here, with a = 3.940 Å and a bulk modulus of 272 GPa.\nIn the grain, Al (in place of one Pt, 12 neighbours at 2.74 Å and the next at 3.95) changes the volume by -2.00 Å³, or -13% of one Pt atom's. The learned potential PET-OMat relaxed that cell, and r²SCAN's forces on it were too small to ask for a further step.\nThe energy to move one Al from the grain to each site, without vibrations, so that a negative one attracts it. The learned potential PET-OMat picked and first relaxed these sites, and r²SCAN in the DFT code relaxed them further wherever its forces asked for that. A site's number names a place in that clean boundary, and is the same for every solute in this metal. Its count can take in other sites that are nearly alike.\n  Σ5(210) tilt, clean 0.95 J/m² at 0 K:\n    -0.36 eV, counted as 5.8 sites/nm² (in place of one Pt, 0.1 Å from site 2, 10 neighbours at 2.39–3.07 Å and the next at 3.71)\n    -0.34 eV, counted as 5.8 sites/nm² (in place of one Pt, 0.2 Å from site 1, 10 neighbours at 2.37–3.00 Å and the next at 3.72)\n    -0.03 eV, counted as 17.3 sites/nm² (in place of one Pt, 0.0 Å from site 8, 12 neighbours at 2.61–2.89 Å and the next at 3.90)\n    +0.11 eV, counted as 5.8 sites/nm² (interstitial, 10 neighbours at 2.40–3.01 Å and the next at 3.53)\n  Σ9(221) tilt, clean 0.64 J/m² at 0 K:\n    -0.11 eV, counted as 4.3 sites/nm² (in place of one Pt, 0.0 Å from site 8, with like sites only 2.78 Å apart, 12 neighbours at 2.61–2.83 Å and the next at 3.89)\n    +0.01 eV, counted as 4.3 sites/nm² (in place of one Pt, 0.0 Å from site 5, with like sites only 2.76 Å apart, 12 neighbours at 2.71–2.85 Å and the next at 3.84)\n    +0.03 eV, counted as 4.3 sites/nm² (in place of one Pt, 0.1 Å from site 1, with like sites only 2.79 Å apart, 10 neighbours at 2.51–2.77 Å and the next at 3.83)\n  Σ5(100) twist, clean 0.62 J/m² at 0 K:\n    -0.12 eV, counted as 2.6 sites/nm² (in place of one Pt, 0.0 Å from site 4, 12 neighbours at 2.71–2.73 Å and the next at 3.96)\n    -0.04 eV, counted as 20.6 sites/nm² (in place of one Pt, 0.1 Å from site 3, with like sites only 2.73 Å apart, 12 neighbours at 2.64–2.94 Å and the next at 3.90)\n    +0.08 eV, counted as 20.6 sites/nm² (in place of one Pt, 0.1 Å from site 1, with like sites only 2.56 Å apart, 10 neighbours at 2.45–2.85 Å and the next at 3.63)\nTo the three boundaries together, at 750 K and a quarter of a monolayer, the free energy of segregation is +0.03 eV. It would be -0.19 without the vibrations and thermal expansion, which are the learned potential's, on the structures that it relaxed.", "cells": [{"cell": "clean grain", "k_mesh": [6, 6, 6], "energy_eV": -1353972.806777636, "stress_GPa": [[-0.2623, 0.0, -0.0], [0.0, -0.2623, 0.0], [-0.0, 0.0, -0.2623]], "total_site_moment_bohr_magnetons": 0.0, "start_made_by": "the ideal lattice", "start_angstrom": {"symbols": ["Pt", "Pt", "Pt", "Pt", "Pt", "Pt", "Pt", "Pt", "Pt", "Pt", "Pt", "Pt", "Pt", "Pt", "Pt", "Pt", "Pt", "Pt", "Pt", "Pt", "Pt", "Pt", "Pt", "Pt", "Pt", "Pt", "Pt", "Pt", "Pt", "Pt", "Pt", "Pt", "Pt", "Pt", "Pt", "Pt", "Pt", "Pt", "Pt", "Pt", "Pt", "Pt", "Pt", "Pt", "Pt", "Pt", "Pt", "Pt", "Pt", "Pt", "Pt", "Pt", "Pt", "Pt", "Pt", "Pt", "Pt", "Pt", "Pt", "Pt", "Pt", "Pt", "Pt", "Pt", "Pt", "Pt", "Pt", "Pt", "Pt", "Pt", "Pt", "Pt", "Pt", "Pt", "Pt", "Pt", "Pt", "Pt", "Pt", "Pt", "Pt", "Pt", "Pt", "Pt", "Pt", "Pt", "Pt", "Pt", "Pt", "Pt", "Pt", "Pt", "Pt", "Pt", "Pt", "Pt", "Pt", "Pt", "Pt", "Pt", "Pt", "Pt", "Pt", "Pt", "Pt", "Pt", "Pt", "Pt"], "cell": [[11.8194, 0.0, 0.0], [0.0, 11.8194, 0.0], [0.0, 0.0, 11.8194]], "positions": [[0.0, 0.0, 0.0], [0.0, 1.9699, 1.9699], [1.9699, 0.0, 1.9699], [1.9699, 1.9699, 0.0], [0.0, 0.0, 3.9398], [0.0, 1.9699, 5.9097], [1.9699, 0.0, 5.9097], [1.9699, 1.9699, 3.9398], [0.0, 0.0, 7.8796], [0.0, 1.9699, 9.8495], [1.9699, 0.0, 9.8495], [1.9699, 1.9699, 7.8796], [0.0, 3.9398, 0.0], [0.0, 5.9097, 1.9699], [1.9699, 3.9398, 1.9699], [1.9699, 5.9097, 0.0], [0.0, 3.9398, 3.9398], [0.0, 5.9097, 5.9097], [1.9699, 3.9398, 5.9097], [1.9699, 5.9097, 3.9398], [0.0, 3.9398, 7.8796], [0.0, 5.9097, 9.8495], [1.9699, 3.9398, 9.8495], [1.9699, 5.9097, 7.8796], [0.0, 7.8796, 0.0], [0.0, 9.8495, 1.9699], [1.9699, 7.8796, 1.9699], [1.9699, 9.8495, 0.0], [0.0, 7.8796, 3.9398], [0.0, 9.8495, 5.9097], [1.9699, 7.8796, 5.9097], [1.9699, 9.8495, 3.9398], [0.0, 7.8796, 7.8796], [0.0, 9.8495, 9.8495], [1.9699, 7.8796, 9.8495], [1.9699, 9.8495, 7.8796], [3.9398, 0.0, 0.0], [3.9398, 1.9699, 1.9699], [5.9097, 0.0, 1.9699], [5.9097, 1.9699, 0.0], [3.9398, 0.0, 3.9398], [3.9398, 1.9699, 5.9097], [5.9097, 0.0, 5.9097], [5.9097, 1.9699, 3.9398], [3.9398, 0.0, 7.8796], [3.9398, 1.9699, 9.8495], [5.9097, 0.0, 9.8495], [5.9097, 1.9699, 7.8796], [3.9398, 3.9398, 0.0], [3.9398, 5.9097, 1.9699], [5.9097, 3.9398, 1.9699], [5.9097, 5.9097, 0.0], [3.9398, 3.9398, 3.9398], [3.9398, 5.9097, 5.9097], [5.9097, 3.9398, 5.9097], [5.9097, 5.9097, 3.9398], [3.9398, 3.9398, 7.8796], [3.9398, 5.9097, 9.8495], [5.9097, 3.9398, 9.8495], [5.9097, 5.9097, 7.8796], [3.9398, 7.8796, 0.0], [3.9398, 9.8495, 1.9699], [5.9097, 7.8796, 1.9699], [5.9097, 9.8495, 0.0], [3.9398, 7.8796, 3.9398], [3.9398, 9.8495, 5.9097], [5.9097, 7.8796, 5.9097], [5.9097, 9.8495, 3.9398], [3.9398, 7.8796, 7.8796], [3.9398, 9.8495, 9.8495], [5.9097, 7.8796, 9.8495], [5.9097, 9.8495, 7.8796], [7.8796, 0.0, 0.0], [7.8796, 1.9699, 1.9699], [9.8495, 0.0, 1.9699], [9.8495, 1.9699, 0.0], [7.8796, 0.0, 3.9398], [7.8796, 1.9699, 5.9097], [9.8495, 0.0, 5.9097], [9.8495, 1.9699, 3.9398], [7.8796, 0.0, 7.8796], [7.8796, 1.9699, 9.8495], [9.8495, 0.0, 9.8495], [9.8495, 1.9699, 7.8796], [7.8796, 3.9398, 0.0], [7.8796, 5.9097, 1.9699], [9.8495, 3.9398, 1.9699], [9.8495, 5.9097, 0.0], [7.8796, 3.9398, 3.9398], [7.8796, 5.9097, 5.9097], [9.8495, 3.9398, 5.9097], [9.8495, 5.9097, 3.9398], [7.8796, 3.9398, 7.8796], [7.8796, 5.9097, 9.8495], [9.8495, 3.9398, 9.8495], [9.8495, 5.9097, 7.8796], [7.8796, 7.8796, 0.0], [7.8796, 9.8495, 1.9699], [9.8495, 7.8796, 1.9699], [9.8495, 9.8495, 0.0], [7.8796, 7.8796, 3.9398], [7.8796, 9.8495, 5.9097], [9.8495, 7.8796, 5.9097], [9.8495, 9.8495, 3.9398], [7.8796, 7.8796, 7.8796], [7.8796, 9.8495, 9.8495], [9.8495, 7.8796, 9.8495], [9.8495, 9.8495, 7.8796]]}, "relaxed_by_dft_angstrom": {"symbols": ["Pt", "Pt", "Pt", "Pt", "Pt", "Pt", "Pt", "Pt", "Pt", "Pt", "Pt", "Pt", "Pt", "Pt", "Pt", "Pt", "Pt", "Pt", "Pt", "Pt", "Pt", "Pt", "Pt", "Pt", "Pt", "Pt", "Pt", "Pt", "Pt", "Pt", "Pt", "Pt", "Pt", "Pt", "Pt", "Pt", "Pt", "Pt", "Pt", "Pt", "Pt", "Pt", "Pt", "Pt", "Pt", "Pt", "Pt", "Pt", "Pt", "Pt", "Pt", "Pt", "Pt", "Pt", "Pt", "Pt", "Pt", "Pt", "Pt", "Pt", "Pt", "Pt", "Pt", "Pt", "Pt", "Pt", "Pt", "Pt", "Pt", "Pt", "Pt", "Pt", "Pt", "Pt", "Pt", "Pt", "Pt", "Pt", "Pt", "Pt", "Pt", "Pt", "Pt", "Pt", "Pt", "Pt", "Pt", "Pt", "Pt", "Pt", "Pt", "Pt", "Pt", "Pt", "Pt", "Pt", "Pt", "Pt", "Pt", "Pt", "Pt", "Pt", "Pt", "Pt", "Pt", "Pt", "Pt", "Pt"], "cell": [[11.8194, 0.0, 0.0], [0.0, 11.8194, 0.0], [0.0, 0.0, 11.8194]], "positions": [[-0.0, -0.0, -0.0], [-0.0, 1.9699, 1.9699], [1.9699, -0.0, 1.9699], [1.9699, 1.9699, -0.0], [-0.0, -0.0, 3.9398], [-0.0, 1.9699, 5.9097], [1.9699, -0.0, 5.9097], [1.9699, 1.9699, 3.9398], [-0.0, -0.0, 7.8796], [-0.0, 1.9699, 9.8495], [1.9699, -0.0, 9.8495], [1.9699, 1.9699, 7.8796], [-0.0, 3.9398, -0.0], [-0.0, 5.9097, 1.9699], [1.9699, 3.9398, 1.9699], [1.9699, 5.9097, -0.0], [-0.0, 3.9398, 3.9398], [-0.0, 5.9097, 5.9097], [1.9699, 3.9398, 5.9097], [1.9699, 5.9097, 3.9398], [-0.0, 3.9398, 7.8796], [-0.0, 5.9097, 9.8495], [1.9699, 3.9398, 9.8495], [1.9699, 5.9097, 7.8796], [-0.0, 7.8796, -0.0], [-0.0, 9.8495, 1.9699], [1.9699, 7.8796, 1.9699], [1.9699, 9.8495, -0.0], [-0.0, 7.8796, 3.9398], [-0.0, 9.8495, 5.9097], [1.9699, 7.8796, 5.9097], [1.9699, 9.8495, 3.9398], [-0.0, 7.8796, 7.8796], [-0.0, 9.8495, 9.8495], [1.9699, 7.8796, 9.8495], [1.9699, 9.8495, 7.8796], [3.9398, -0.0, -0.0], [3.9398, 1.9699, 1.9699], [5.9097, -0.0, 1.9699], [5.9097, 1.9699, -0.0], [3.9398, -0.0, 3.9398], [3.9398, 1.9699, 5.9097], [5.9097, -0.0, 5.9097], [5.9097, 1.9699, 3.9398], [3.9398, -0.0, 7.8796], [3.9398, 1.9699, 9.8495], [5.9097, -0.0, 9.8495], [5.9097, 1.9699, 7.8796], [3.9398, 3.9398, -0.0], [3.9398, 5.9097, 1.9699], [5.9097, 3.9398, 1.9699], [5.9097, 5.9097, -0.0], [3.9398, 3.9398, 3.9398], [3.9398, 5.9097, 5.9097], [5.9097, 3.9398, 5.9097], [5.9097, 5.9097, 3.9398], [3.9398, 3.9398, 7.8796], [3.9398, 5.9097, 9.8495], [5.9097, 3.9398, 9.8495], [5.9097, 5.9097, 7.8796], [3.9398, 7.8796, -0.0], [3.9398, 9.8495, 1.9699], [5.9097, 7.8796, 1.9699], [5.9097, 9.8495, -0.0], [3.9398, 7.8796, 3.9398], [3.9398, 9.8495, 5.9097], [5.9097, 7.8796, 5.9097], [5.9097, 9.8495, 3.9398], [3.9398, 7.8796, 7.8796], [3.9398, 9.8495, 9.8495], [5.9097, 7.8796, 9.8495], [5.9097, 9.8495, 7.8796], [7.8796, -0.0, -0.0], [7.8796, 1.9699, 1.9699], [9.8495, -0.0, 1.9699], [9.8495, 1.9699, -0.0], [7.8796, -0.0, 3.9398], [7.8796, 1.9699, 5.9097], [9.8495, -0.0, 5.9097], [9.8495, 1.9699, 3.9398], [7.8796, -0.0, 7.8796], [7.8796, 1.9699, 9.8495], [9.8495, -0.0, 9.8495], [9.8495, 1.9699, 7.8796], [7.8796, 3.9398, -0.0], [7.8796, 5.9097, 1.9699], [9.8495, 3.9398, 1.9699], [9.8495, 5.9097, -0.0], [7.8796, 3.9398, 3.9398], [7.8796, 5.9097, 5.9097], [9.8495, 3.9398, 5.9097], [9.8495, 5.9097, 3.9398], [7.8796, 3.9398, 7.8796], [7.8796, 5.9097, 9.8495], [9.8495, 3.9398, 9.8495], [9.8495, 5.9097, 7.8796], [7.8796, 7.8796, -0.0], [7.8796, 9.8495, 1.9699], [9.8495, 7.8796, 1.9699], [9.8495, 9.8495, -0.0], [7.8796, 7.8796, 3.9398], [7.8796, 9.8495, 5.9097], [9.8495, 7.8796, 5.9097], [9.8495, 9.8495, 3.9398], [7.8796, 7.8796, 7.8796], [7.8796, 9.8495, 9.8495], [9.8495, 7.8796, 9.8495], [9.8495, 9.8495, 7.8796]]}}, {"cell": "grain with one Al", "site": "in place of one Pt, 12 neighbours at 2.74 Å and the next at 3.95", "energy_from_the_grain_eV": 0.0, "k_mesh": [6, 6, 6], "energy_eV": -1341979.382544696, "stress_GPa": [[0.0673, -0.0, -0.0], [-0.0, 0.0673, -0.0], [-0.0, -0.0, 0.0673]], "total_site_moment_bohr_magnetons": 0.0, "start_made_by": "relaxation in the learned potential PET-OMat", "start_angstrom": {"symbols": ["Al", "Pt", "Pt", "Pt", "Pt", "Pt", "Pt", "Pt", "Pt", "Pt", "Pt", "Pt", "Pt", "Pt", "Pt", "Pt", "Pt", "Pt", "Pt", "Pt", "Pt", "Pt", "Pt", "Pt", "Pt", "Pt", "Pt", "Pt", "Pt", "Pt", "Pt", "Pt", "Pt", "Pt", "Pt", "Pt", "Pt", "Pt", "Pt", "Pt", "Pt", "Pt", "Pt", "Pt", "Pt", "Pt", "Pt", "Pt", "Pt", "Pt", "Pt", "Pt", "Pt", "Pt", "Pt", "Pt", "Pt", "Pt", "Pt", "Pt", "Pt", "Pt", "Pt", "Pt", "Pt", "Pt", "Pt", "Pt", "Pt", "Pt", "Pt", "Pt", "Pt", "Pt", "Pt", "Pt", "Pt", "Pt", "Pt", "Pt", "Pt", "Pt", "Pt", "Pt", "Pt", "Pt", "Pt", "Pt", "Pt", "Pt", "Pt", "Pt", "Pt", "Pt", "Pt", "Pt", "Pt", "Pt", "Pt", "Pt", "Pt", "Pt", "Pt", "Pt", "Pt", "Pt", "Pt", "Pt"], "cell": [[11.8194, 0.0, 0.0], [0.0, 11.8194, 0.0], [0.0, 0.0, 11.8194]], "positions": [[0.001142, 0.002503, 0.005775], [0.001142, 1.940034, 1.943306], [1.938673, 0.002503, 1.943306], [1.938673, 1.940034, 0.005775], [0.001142, 0.002503, 3.957193], [0.001142, 1.978518, 5.915475], [1.977157, 0.002503, 5.915475], [1.961737, 1.963098, 3.931592], [0.001142, 0.002503, 7.873757], [0.001142, 1.940034, 9.887644], [1.938673, 0.002503, 9.887644], [1.961737, 1.963098, 7.899358], [0.001142, 3.953921, 0.005775], [0.001142, 5.912203, 1.98179], [1.961737, 3.92832, 1.96637], [1.977157, 5.912203, 0.005775], [0.001142, 3.949248, 3.95252], [0.001142, 5.912203, 5.915475], [1.973965, 3.938439, 5.915475], [1.973965, 5.912203, 3.941711], [0.001142, 3.949248, 7.87843], [0.001142, 5.912203, 9.84916], [1.961737, 3.92832, 9.86458], [1.973965, 5.912203, 7.889239], [0.001142, 7.870485, 0.005775], [0.001142, 9.884372, 1.943306], [1.961737, 7.896086, 1.96637], [1.938673, 9.884372, 0.005775], [0.001142, 7.875158, 3.95252], [0.001142, 9.845888, 5.915475], [1.973965, 7.885967, 5.915475], [1.961737, 9.861308, 3.931592], [0.001142, 7.875158, 7.87843], [0.001142, 9.884372, 9.887644], [1.961737, 7.896086, 9.86458], [1.961737, 9.861308, 7.899358], [3.95256, 0.002503, 0.005775], [3.926959, 1.963098, 1.96637], [5.910842, 0.002503, 1.98179], [5.910842, 1.978518, 0.005775], [3.947887, 0.002503, 3.95252], [3.937078, 1.975326, 5.915475], [5.910842, 0.002503, 5.915475], [5.910842, 1.975326, 3.941711], [3.947887, 0.002503, 7.87843], [3.926959, 1.963098, 9.86458], [5.910842, 0.002503, 9.84916], [5.910842, 1.975326, 7.889239], [3.947887, 3.949248, 0.005775], [3.937078, 5.912203, 1.978598], [5.910842, 3.938439, 1.978598], [5.910842, 5.912203, 0.005775], [3.934931, 3.936293, 3.939565], [3.940266, 5.912203, 5.915475], [5.910842, 3.941628, 5.915475], [5.910842, 5.912203, 3.9449], [3.934931, 3.936293, 7.891385], [3.937078, 5.912203, 9.852352], [5.910842, 3.938439, 9.852352], [5.910842, 5.912203, 7.88605], [3.947887, 7.875158, 0.005775], [3.926959, 9.861308, 1.96637], [5.910842, 7.885967, 1.978598], [5.910842, 9.845888, 0.005775], [3.934931, 7.888114, 3.939565], [3.937078, 9.84908, 5.915475], [5.910842, 7.882779, 5.915475], [5.910842, 9.84908, 3.941711], [3.934931, 7.888114, 7.891385], [3.926959, 9.861308, 9.86458], [5.910842, 7.885967, 9.852352], [5.910842, 9.84908, 7.889239], [7.869124, 0.002503, 0.005775], [7.894725, 1.963098, 1.96637], [9.883011, 0.002503, 1.943306], [9.883011, 1.940034, 0.005775], [7.873796, 0.002503, 3.95252], [7.884605, 1.975326, 5.915475], [9.844527, 0.002503, 5.915475], [9.859947, 1.963098, 3.931592], [7.873796, 0.002503, 7.87843], [7.894725, 1.963098, 9.86458], [9.883011, 0.002503, 9.887644], [9.859947, 1.963098, 7.899358], [7.873796, 3.949248, 0.005775], [7.884605, 5.912203, 1.978598], [9.859947, 3.92832, 1.96637], [9.844527, 5.912203, 0.005775], [7.886752, 3.936293, 3.939565], [7.881417, 5.912203, 5.915475], [9.847718, 3.938439, 5.915475], [9.847718, 5.912203, 3.941711], [7.886752, 3.936293, 7.891385], [7.884605, 5.912203, 9.852352], [9.859947, 3.92832, 9.86458], [9.847718, 5.912203, 7.889239], [7.873796, 7.875158, 0.005775], [7.894725, 9.861308, 1.96637], [9.859947, 7.896086, 1.96637], [9.883011, 9.884372, 0.005775], [7.886752, 7.888114, 3.939565], [7.884605, 9.84908, 5.915475], [9.847718, 7.885967, 5.915475], [9.859947, 9.861308, 3.931592], [7.886752, 7.888114, 7.891385], [7.894725, 9.861308, 9.86458], [9.859947, 7.896086, 9.86458], [9.859947, 9.861308, 7.899358]]}, "relaxed_by_dft_angstrom": {"symbols": ["Al", "Pt", "Pt", "Pt", "Pt", "Pt", "Pt", "Pt", "Pt", "Pt", "Pt", "Pt", "Pt", "Pt", "Pt", "Pt", "Pt", "Pt", "Pt", "Pt", "Pt", "Pt", "Pt", "Pt", "Pt", "Pt", "Pt", "Pt", "Pt", "Pt", "Pt", "Pt", "Pt", "Pt", "Pt", "Pt", "Pt", "Pt", "Pt", "Pt", "Pt", "Pt", "Pt", "Pt", "Pt", "Pt", "Pt", "Pt", "Pt", "Pt", "Pt", "Pt", "Pt", "Pt", "Pt", "Pt", "Pt", "Pt", "Pt", "Pt", "Pt", "Pt", "Pt", "Pt", "Pt", "Pt", "Pt", "Pt", "Pt", "Pt", "Pt", "Pt", "Pt", "Pt", "Pt", "Pt", "Pt", "Pt", "Pt", "Pt", "Pt", "Pt", "Pt", "Pt", "Pt", "Pt", "Pt", "Pt", "Pt", "Pt", "Pt", "Pt", "Pt", "Pt", "Pt", "Pt", "Pt", "Pt", "Pt", "Pt", "Pt", "Pt", "Pt", "Pt", "Pt", "Pt", "Pt", "Pt"], "cell": [[11.8194, 0.0, 0.0], [0.0, 11.8194, 0.0], [0.0, 0.0, 11.8194]], "positions": [[0.001142, 0.002503, 0.005775], [0.001142, 1.940034, 1.943306], [1.938673, 0.002503, 1.943306], [1.938673, 1.940034, 0.005775], [0.001142, 0.002503, 3.957193], [0.001142, 1.978518, 5.915475], [1.977157, 0.002503, 5.915475], [1.961737, 1.963098, 3.931592], [0.001142, 0.002503, 7.873757], [0.001142, 1.940034, 9.887644], [1.938673, 0.002503, 9.887644], [1.961737, 1.963098, 7.899358], [0.001142, 3.953921, 0.005775], [0.001142, 5.912203, 1.98179], [1.961737, 3.92832, 1.96637], [1.977157, 5.912203, 0.005775], [0.001142, 3.949248, 3.95252], [0.001142, 5.912203, 5.915475], [1.973965, 3.938439, 5.915475], [1.973965, 5.912203, 3.941711], [0.001142, 3.949248, 7.87843], [0.001142, 5.912203, 9.84916], [1.961737, 3.92832, 9.86458], [1.973965, 5.912203, 7.889239], [0.001142, 7.870485, 0.005775], [0.001142, 9.884372, 1.943306], [1.961737, 7.896086, 1.96637], [1.938673, 9.884372, 0.005775], [0.001142, 7.875158, 3.95252], [0.001142, 9.845888, 5.915475], [1.973965, 7.885967, 5.915475], [1.961737, 9.861308, 3.931592], [0.001142, 7.875158, 7.87843], [0.001142, 9.884372, 9.887644], [1.961737, 7.896086, 9.86458], [1.961737, 9.861308, 7.899358], [3.95256, 0.002503, 0.005775], [3.926959, 1.963098, 1.96637], [5.910842, 0.002503, 1.98179], [5.910842, 1.978518, 0.005775], [3.947887, 0.002503, 3.95252], [3.937078, 1.975326, 5.915475], [5.910842, 0.002503, 5.915475], [5.910842, 1.975326, 3.941711], [3.947887, 0.002503, 7.87843], [3.926959, 1.963098, 9.86458], [5.910842, 0.002503, 9.84916], [5.910842, 1.975326, 7.889239], [3.947887, 3.949248, 0.005775], [3.937078, 5.912203, 1.978598], [5.910842, 3.938439, 1.978598], [5.910842, 5.912203, 0.005775], [3.934932, 3.936293, 3.939565], [3.940267, 5.912203, 5.915475], [5.910842, 3.941628, 5.915475], [5.910842, 5.912203, 3.9449], [3.934932, 3.936293, 7.891385], [3.937078, 5.912203, 9.852352], [5.910842, 3.938439, 9.852352], [5.910842, 5.912203, 7.88605], [3.947887, 7.875158, 0.005775], [3.926959, 9.861308, 1.96637], [5.910842, 7.885967, 1.978598], [5.910842, 9.845888, 0.005775], [3.934932, 7.888113, 3.939565], [3.937078, 9.84908, 5.915475], [5.910842, 7.882778, 5.915475], [5.910842, 9.84908, 3.941711], [3.934932, 7.888113, 7.891385], [3.926959, 9.861308, 9.86458], [5.910842, 7.885967, 9.852352], [5.910842, 9.84908, 7.889239], [7.869124, 0.002503, 0.005775], [7.894725, 1.963098, 1.96637], [9.883011, 0.002503, 1.943306], [9.883011, 1.940034, 0.005775], [7.873797, 0.002503, 3.95252], [7.884606, 1.975326, 5.915475], [9.844527, 0.002503, 5.915475], [9.859947, 1.963098, 3.931592], [7.873797, 0.002503, 7.87843], [7.894725, 1.963098, 9.86458], [9.883011, 0.002503, 9.887644], [9.859947, 1.963098, 7.899358], [7.873797, 3.949248, 0.005775], [7.884606, 5.912203, 1.978598], [9.859947, 3.92832, 1.96637], [9.844527, 5.912203, 0.005775], [7.886752, 3.936293, 3.939565], [7.881417, 5.912203, 5.915475], [9.847719, 3.938439, 5.915475], [9.847719, 5.912203, 3.941711], [7.886752, 3.936293, 7.891385], [7.884606, 5.912203, 9.852352], [9.859947, 3.92832, 9.86458], [9.847719, 5.912203, 7.889239], [7.873797, 7.875158, 0.005775], [7.894725, 9.861308, 1.96637], [9.859947, 7.896086, 1.96637], [9.883011, 9.884372, 0.005775], [7.886752, 7.888113, 3.939565], [7.884606, 9.84908, 5.915475], [9.847719, 7.885967, 5.915475], [9.859947, 9.861308, 3.931592], [7.886752, 7.888113, 7.891385], [7.894725, 9.861308, 9.86458], [9.859947, 7.896086, 9.86458], [9.859947, 9.861308, 7.899358]]}}, {"cell": "clean Σ5(210) tilt boundary", "k_mesh": [4, 4, 2], "energy_eV": -1103228.8338448205, "stress_GPa": [[5.284, 0.005, -0.0001], [0.005, 3.7323, -0.0756], [-0.0001, -0.0756, -1.5503]], "total_site_moment_bohr_magnetons": 0.0, "start_made_by": "relaxation in the learned potential PET-OMat", "start_angstrom": {"symbols": ["Pt", "Pt", "Pt", "Pt", "Pt", "Pt", "Pt", "Pt", "Pt", "Pt", "Pt", "Pt", "Pt", "Pt", "Pt", "Pt", "Pt", "Pt", "Pt", "Pt", "Pt", "Pt", "Pt", "Pt", "Pt", "Pt", "Pt", "Pt", "Pt", "Pt", "Pt", "Pt", "Pt", "Pt", "Pt", "Pt", "Pt", "Pt", "Pt", "Pt", "Pt", "Pt", "Pt", "Pt", "Pt", "Pt", "Pt", "Pt", "Pt", "Pt", "Pt", "Pt", "Pt", "Pt", "Pt", "Pt", "Pt", "Pt", "Pt", "Pt", "Pt", "Pt", "Pt", "Pt", "Pt", "Pt", "Pt", "Pt", "Pt", "Pt", "Pt", "Pt", "Pt", "Pt", "Pt", "Pt", "Pt", "Pt", "Pt", "Pt", "Pt", "Pt", "Pt", "Pt", "Pt", "Pt", "Pt", "Pt"], "cell": [[7.8796, 0.0, 0.0], [0.0, 8.809661, 0.0], [1.9699, 1.321449, 20.163874]], "positions": [[4.420425, 8.940608, 15.567156], [6.389138, 1.971275, 16.802819], [4.419363, 3.713237, 17.410833], [4.419332, 9.838997, 18.395701], [6.389177, 2.865525, 19.31274], [0.479443, 7.724606, 0.01131], [2.449308, 0.690646, 0.873755], [4.419154, 2.526835, 1.790793], [4.419123, 8.652595, 2.775661], [2.449347, 1.584896, 3.383676], [2.44816, 7.830054, 4.619339], [2.450258, 1.742711, 14.331318], [4.420389, 3.486267, 13.748027], [2.449947, 5.22453, 12.743186], [2.449637, 2.652631, 11.829232], [4.419395, 4.417099, 10.988842], [8.359043, 1.778086, 10.093247], [2.449191, 3.543902, 9.197652], [4.418948, 5.308371, 8.357262], [4.418639, 2.736472, 7.443308], [2.448196, 4.474734, 6.438467], [2.448428, 1.81346, 5.855177], [6.390325, 4.535777, 15.567156], [8.359038, 6.376106, 16.802819], [6.389263, 8.118067, 17.410833], [6.389232, 5.434167, 18.395701], [8.359077, 7.270356, 19.31274], [2.449343, 3.319776, 0.01131], [4.419208, 5.095476, 0.873755], [6.389054, 6.931665, 1.790793], [6.389023, 4.247765, 2.775661], [4.419247, 5.989726, 3.383676], [4.41806, 3.425224, 4.619339], [4.420158, 6.147541, 14.331318], [6.390289, 7.891098, 13.748027], [4.419847, 9.62936, 12.743186], [4.419537, 7.057461, 11.829232], [6.389295, 8.82193, 10.988842], [2.449343, 6.182916, 10.093247], [4.419091, 7.948732, 9.197652], [6.388848, 0.90354, 8.357262], [6.388539, 7.141302, 7.443308], [4.418096, 8.879565, 6.438467], [4.418328, 6.21829, 5.855177], [8.360225, 8.940608, 15.567156], [2.449338, 1.971275, 16.802819], [8.359163, 3.713237, 17.410833], [8.359132, 9.838997, 18.395701], [2.449377, 2.865525, 19.31274], [4.419243, 7.724606, 0.01131], [6.389108, 0.690646, 0.873755], [0.479354, 2.526835, 1.790793], [0.479323, 8.652595, 2.775661], [6.389147, 1.584896, 3.383676], [6.38796, 7.830054, 4.619339], [6.390058, 1.742711, 14.331318], [8.360189, 3.486267, 13.748027], [6.389747, 5.22453, 12.743186], [6.389437, 2.652631, 11.829232], [8.359195, 4.417099, 10.988842], [4.419243, 1.778086, 10.093247], [6.388991, 3.543902, 9.197652], [8.358748, 5.308371, 8.357262], [8.358439, 2.736472, 7.443308], [6.387996, 4.474734, 6.438467], [6.388228, 1.81346, 5.855177], [2.450525, 4.535777, 15.567156], [4.419238, 6.376106, 16.802819], [2.449463, 8.118067, 17.410833], [2.449432, 5.434167, 18.395701], [4.419277, 7.270356, 19.31274], [6.389143, 3.319776, 0.01131], [0.479408, 5.095476, 0.873755], [2.449254, 6.931665, 1.790793], [2.449223, 4.247765, 2.775661], [0.479447, 5.989726, 3.383676], [0.47826, 3.425224, 4.619339], [8.359958, 6.147541, 14.331318], [2.450489, 7.891098, 13.748027], [8.359647, 9.62936, 12.743186], [8.359337, 7.057461, 11.829232], [2.449495, 8.82193, 10.988842], [6.389143, 6.182916, 10.093247], [8.358891, 7.948732, 9.197652], [2.449048, 0.90354, 8.357262], [2.448739, 7.141302, 7.443308], [8.357896, 8.879565, 6.438467], [8.358128, 6.21829, 5.855177]]}, "relaxed_by_dft_angstrom": {"symbols": ["Pt", "Pt", "Pt", "Pt", "Pt", "Pt", "Pt", "Pt", "Pt", "Pt", "Pt", "Pt", "Pt", "Pt", "Pt", "Pt", "Pt", "Pt", "Pt", "Pt", "Pt", "Pt", "Pt", "Pt", "Pt", "Pt", "Pt", "Pt", "Pt", "Pt", "Pt", "Pt", "Pt", "Pt", "Pt", "Pt", "Pt", "Pt", "Pt", "Pt", "Pt", "Pt", "Pt", "Pt", "Pt", "Pt", "Pt", "Pt", "Pt", "Pt", "Pt", "Pt", "Pt", "Pt", "Pt", "Pt", "Pt", "Pt", "Pt", "Pt", "Pt", "Pt", "Pt", "Pt", "Pt", "Pt", "Pt", "Pt", "Pt", "Pt", "Pt", "Pt", "Pt", "Pt", "Pt", "Pt", "Pt", "Pt", "Pt", "Pt", "Pt", "Pt", "Pt", "Pt", "Pt", "Pt", "Pt", "Pt"], "cell": [[7.8796, 0.0, 0.0], [0.0, 8.809661, 0.0], [1.9699, 1.321449, 20.163874]], "positions": [[4.418885, 8.900562, 15.565268], [6.38922, 1.964491, 16.80086], [4.419169, 3.714616, 17.413106], [4.419176, 9.846449, 18.402788], [6.389084, 2.867283, 19.309547], [0.479443, 7.724607, 0.01131], [2.449401, 0.688888, 0.876948], [4.41931, 2.519383, 1.783707], [4.419316, 8.651215, 2.773388], [2.449265, 1.59168, 3.385634], [2.449701, 7.8701, 4.621226], [2.449333, 1.714236, 14.336395], [4.419274, 3.464528, 13.737968], [2.449259, 5.21137, 12.732208], [2.449268, 2.638514, 11.83629], [4.41917, 4.408812, 10.97956], [8.359043, 1.778085, 10.093247], [2.449416, 3.552189, 9.206934], [4.419317, 5.322488, 8.350204], [4.419327, 2.749631, 7.454286], [2.449311, 4.496473, 6.448527], [2.449353, 1.841935, 5.8501], [6.388785, 4.495732, 15.565268], [8.35912, 6.369321, 16.80086], [6.389069, 8.119447, 17.413106], [6.389076, 5.441619, 18.402788], [8.358984, 7.272113, 19.309547], [2.449343, 3.319776, 0.01131], [4.419301, 5.093718, 0.876948], [6.38921, 6.924213, 1.783707], [6.389216, 4.246385, 2.773388], [4.419165, 5.99651, 3.385634], [4.419601, 3.465269, 4.621226], [4.419233, 6.119067, 14.336395], [6.389174, 7.869359, 13.737968], [4.419159, 9.616201, 12.732208], [4.419168, 7.043344, 11.83629], [6.38907, 8.813643, 10.97956], [2.449343, 6.182916, 10.093247], [4.419316, 7.95702, 9.206934], [6.389217, 0.917657, 8.350204], [6.389227, 7.154462, 7.454286], [4.419211, 8.901304, 6.448527], [4.419253, 6.246765, 5.8501], [8.358685, 8.900562, 15.565268], [2.44942, 1.964491, 16.80086], [8.358969, 3.714616, 17.413106], [8.358976, 9.846449, 18.402788], [2.449284, 2.867283, 19.309547], [4.419243, 7.724607, 0.01131], [6.389201, 0.688888, 0.876948], [0.47951, 2.519383, 1.783707], [0.479516, 8.651215, 2.773388], [6.389065, 1.59168, 3.385634], [6.389501, 7.8701, 4.621226], [6.389133, 1.714236, 14.336395], [8.359074, 3.464528, 13.737968], [6.389059, 5.21137, 12.732208], [6.389068, 2.638514, 11.83629], [8.35897, 4.408812, 10.97956], [4.419243, 1.778085, 10.093247], [6.389216, 3.552189, 9.206934], [8.359117, 5.322488, 8.350204], [8.359127, 2.749631, 7.454286], [6.389111, 4.496473, 6.448527], [6.389153, 1.841935, 5.8501], [2.448985, 4.495732, 15.565268], [4.41932, 6.369321, 16.80086], [2.449269, 8.119447, 17.413106], [2.449276, 5.441619, 18.402788], [4.419184, 7.272113, 19.309547], [6.389143, 3.319776, 0.01131], [0.479501, 5.093718, 0.876948], [2.44941, 6.924213, 1.783707], [2.449416, 4.246385, 2.773388], [0.479365, 5.99651, 3.385634], [0.479801, 3.465269, 4.621226], [8.359033, 6.119067, 14.336395], [2.449374, 7.869359, 13.737968], [8.358959, 9.616201, 12.732208], [8.358968, 7.043344, 11.83629], [2.44927, 8.813643, 10.97956], [6.389143, 6.182916, 10.093247], [8.359116, 7.95702, 9.206934], [2.449417, 0.917657, 8.350204], [2.449427, 7.154462, 7.454286], [8.359011, 8.901304, 6.448527], [8.359053, 6.246765, 5.8501]]}}, {"cell": "Σ5(210) tilt boundary with one Al", "site": "in place of one Pt, 0.1 Å from site 2, 10 neighbours at 2.39–3.07 Å and the next at 3.71", "energy_from_the_grain_eV": -0.358, "k_mesh": [4, 4, 2], "energy_eV": -1091235.7615082853, "stress_GPa": [[5.4154, 0.0004, 0.0007], [0.0004, 4.2499, 0.0016], [0.0007, 0.0016, -0.8135]], "total_site_moment_bohr_magnetons": 0.0, "start_made_by": "relaxation in the learned potential PET-OMat", "start_angstrom": {"symbols": ["Pt", "Pt", "Pt", "Pt", "Pt", "Pt", "Pt", "Pt", "Pt", "Pt", "Pt", "Pt", "Pt", "Pt", "Pt", "Pt", "Pt", "Pt", "Pt", "Pt", "Pt", "Pt", "Pt", "Pt", "Pt", "Pt", "Pt", "Pt", "Pt", "Pt", "Pt", "Pt", "Pt", "Pt", "Pt", "Pt", "Pt", "Pt", "Pt", "Pt", "Pt", "Pt", "Pt", "Pt", "Pt", "Pt", "Pt", "Pt", "Pt", "Pt", "Pt", "Pt", "Pt", "Pt", "Pt", "Pt", "Pt", "Pt", "Pt", "Pt", "Pt", "Pt", "Pt", "Pt", "Pt", "Pt", "Pt", "Al", "Pt", "Pt", "Pt", "Pt", "Pt", "Pt", "Pt", "Pt", "Pt", "Pt", "Pt", "Pt", "Pt", "Pt", "Pt", "Pt", "Pt", "Pt", "Pt", "Pt"], "cell": [[7.8796, 0.0, 0.0], [0.0, 8.809661, 0.0], [1.9699, 1.321449, 20.163874]], "positions": [[4.417671, 8.730886, 15.556313], [6.399124, 2.021924, 16.810796], [4.420416, 3.815976, 17.365646], [4.421422, 9.934454, 18.406037], [6.376434, 2.984034, 19.307656], [0.490119, 7.802724, 0.004289], [2.45244, 0.763526, 0.883206], [4.408538, 2.600079, 1.794283], [4.423826, 8.727676, 2.783766], [2.451877, 1.672131, 3.389941], [2.449313, 7.878418, 4.626946], [2.463204, 1.640526, 14.354113], [4.416487, 3.44138, 13.78305], [2.472657, 5.167006, 12.748555], [2.45936, 2.588387, 11.85538], [4.416938, 4.355412, 10.988882], [8.356648, 1.717087, 10.113169], [2.448477, 3.496583, 9.216429], [4.418031, 5.272552, 8.350574], [4.418025, 2.69513, 7.464519], [2.446162, 4.43466, 6.458405], [2.4488, 1.772772, 5.861916], [6.387521, 4.466467, 15.561719], [8.363652, 6.464384, 16.755569], [6.35916, 8.180164, 17.408669], [6.347705, 5.551371, 18.314556], [8.36157, 7.346587, 19.267032], [2.452375, 3.400949, -0.004091], [4.415103, 5.162939, 0.8387], [6.392235, 6.994199, 1.750118], [6.39168, 4.321241, 2.756533], [4.43377, 6.069012, 3.366113], [4.420755, 3.475998, 4.631838], [4.417508, 6.093825, 14.515032], [6.411789, 7.794178, 13.761384], [4.41654, 9.555599, 12.751166], [4.416585, 6.983064, 11.882417], [6.379541, 8.751308, 11.00424], [2.45319, 6.126009, 10.108569], [4.417193, 7.898689, 9.220588], [6.386889, 0.860672, 8.369329], [6.387156, 7.097742, 7.457655], [4.418717, 8.836844, 6.469465], [4.41518, 6.183889, 5.841502], [8.357117, 8.95589, 15.620575], [2.444552, 2.021887, 16.810126], [8.36058, 3.825437, 17.448239], [8.361278, 9.975632, 18.445906], [2.467204, 2.983679, 19.307609], [4.414518, 7.802823, 0.00404], [6.39224, 0.77395, 0.882952], [0.495315, 2.599981, 1.794173], [0.47972, 8.727106, 2.78349], [6.392476, 1.676184, 3.386146], [6.388595, 7.877047, 4.620292], [6.369928, 1.640019, 14.354237], [8.357054, 3.381013, 13.711254], [6.360836, 5.167506, 12.748884], [6.374716, 2.588334, 11.855945], [8.356848, 4.348425, 10.978739], [4.417505, 1.7203, 10.111075], [6.386042, 3.496421, 9.21724], [8.356683, 5.272919, 8.354805], [8.356591, 2.692581, 7.464327], [6.388852, 4.437087, 6.457737], [6.385699, 1.7749, 5.861139], [2.447755, 4.471061, 15.564384], [4.420326, 6.438075, 16.877498], [2.483865, 8.181292, 17.410337], [2.495305, 5.551237, 18.318053], [4.422802, 7.343601, 19.253423], [6.391808, 3.395837, 0.026217], [0.490155, 5.162759, 0.839203], [2.451951, 7.000654, 1.784465], [2.452007, 4.335401, 2.780017], [0.471203, 6.068022, 3.367298], [0.47716, 3.474485, 4.632473], [8.356285, 6.006463, 14.323252], [2.422976, 7.793764, 13.761717], [8.357176, 9.562979, 12.746507], [8.357447, 6.984102, 11.848714], [2.454242, 8.751584, 11.003341], [6.381155, 6.126276, 10.109863], [8.356785, 7.898297, 9.226747], [2.447508, 0.862134, 8.369267], [2.447648, 7.099173, 7.458816], [8.355775, 8.83782, 6.471102], [8.359174, 6.186902, 5.843606]]}, "relaxed_by_dft_angstrom": {"symbols": ["Pt", "Pt", "Pt", "Pt", "Pt", "Pt", "Pt", "Pt", "Pt", "Pt", "Pt", "Pt", "Pt", "Pt", "Pt", "Pt", "Pt", "Pt", "Pt", "Pt", "Pt", "Pt", "Pt", "Pt", "Pt", "Pt", "Pt", "Pt", "Pt", "Pt", "Pt", "Pt", "Pt", "Pt", "Pt", "Pt", "Pt", "Pt", "Pt", "Pt", "Pt", "Pt", "Pt", "Pt", "Pt", "Pt", "Pt", "Pt", "Pt", "Pt", "Pt", "Pt", "Pt", "Pt", "Pt", "Pt", "Pt", "Pt", "Pt", "Pt", "Pt", "Pt", "Pt", "Pt", "Pt", "Pt", "Pt", "Al", "Pt", "Pt", "Pt", "Pt", "Pt", "Pt", "Pt", "Pt", "Pt", "Pt", "Pt", "Pt", "Pt", "Pt", "Pt", "Pt", "Pt", "Pt", "Pt", "Pt"], "cell": [[7.8796, 0.0, 0.0], [0.0, 8.809661, 0.0], [1.9699, 1.321449, 20.163874]], "positions": [[4.419069, 8.716374, 15.552155], [6.398276, 2.00676, 16.820574], [4.420783, 3.799997, 17.359744], [4.421214, 9.929368, 18.405284], [6.376041, 2.978283, 19.313706], [0.490787, 7.79516, -0.006948], [2.451157, 0.767053, 0.883959], [4.404871, 2.600237, 1.799419], [4.423238, 8.729746, 2.772178], [2.451703, 1.672352, 3.394218], [2.448272, 7.893509, 4.623613], [2.452111, 1.647947, 14.361062], [4.417131, 3.435663, 13.787253], [2.467564, 5.167302, 12.757342], [2.457817, 2.591017, 11.856221], [4.417171, 4.359408, 10.998869], [8.356504, 1.720689, 10.110941], [2.451032, 3.500119, 9.219093], [4.418037, 5.276574, 8.352163], [4.41774, 2.697593, 7.463515], [2.448544, 4.436833, 6.460456], [2.447285, 1.780096, 5.86517], [6.404751, 4.477114, 15.569544], [8.361077, 6.42832, 16.76973], [6.360108, 8.164996, 17.399523], [6.337186, 5.538292, 18.315181], [8.360772, 7.32991, 19.274267], [2.451246, 3.392655, 0.000253], [4.407419, 5.162986, 0.843953], [6.391209, 6.992216, 1.746016], [6.391489, 4.327969, 2.750816], [4.42932, 6.078347, 3.368678], [4.42602, 3.487103, 4.625983], [4.418407, 6.080589, 14.505328], [6.397699, 7.804419, 13.748154], [4.417788, 9.565213, 12.760691], [4.417624, 6.988787, 11.879365], [6.378434, 8.756308, 11.000221], [2.458154, 6.127755, 10.107345], [4.418144, 7.902461, 9.217179], [6.38474, 0.865493, 8.366505], [6.386484, 7.102092, 7.454569], [4.42014, 8.840759, 6.461532], [4.416037, 6.185555, 5.844207], [8.359077, 8.916742, 15.600674], [2.444812, 2.007864, 16.820239], [8.359916, 3.802841, 17.472608], [8.361225, 9.954786, 18.443036], [2.466387, 2.978271, 19.313609], [4.411938, 7.795239, -0.007076], [6.391523, 0.77052, 0.884329], [0.497841, 2.60063, 1.800715], [0.47882, 8.730522, 2.772363], [6.390514, 1.676208, 3.384311], [6.390492, 7.891444, 4.614805], [6.383316, 1.648811, 14.361276], [8.358196, 3.397112, 13.718673], [6.367965, 5.166989, 12.757885], [6.377051, 2.590766, 11.856374], [8.35741, 4.353748, 10.982535], [4.418078, 1.726222, 10.113551], [6.38392, 3.500276, 9.219571], [8.356503, 5.276866, 8.361104], [8.357452, 2.695719, 7.466551], [6.387098, 4.439833, 6.462113], [6.387661, 1.784285, 5.861363], [2.433469, 4.480378, 15.572034], [4.420984, 6.421913, 16.867732], [2.48049, 8.165884, 17.400264], [2.504682, 5.538518, 18.316045], [4.420889, 7.33241, 19.243902], [6.391133, 3.390171, 0.037388], [0.495085, 5.163374, 0.844663], [2.450993, 7.004015, 1.775677], [2.450417, 4.339428, 2.784503], [0.473044, 6.078647, 3.371128], [0.473578, 3.49124, 4.632363], [8.357748, 6.04609, 14.322277], [2.438564, 7.804121, 13.747667], [8.357363, 9.565592, 12.743035], [8.357501, 6.989142, 11.838185], [2.456398, 8.756638, 10.999866], [6.376721, 6.127187, 10.108812], [8.356714, 7.902692, 9.221425], [2.450394, 0.865723, 8.369047], [2.44876, 7.102729, 7.455802], [8.355048, 8.839171, 6.465854], [8.358874, 6.187313, 5.849894]]}}, {"cell": "Σ5(210) tilt boundary with one Al", "site": "in place of one Pt, 0.2 Å from site 1, 10 neighbours at 2.37–3.00 Å and the next at 3.72", "energy_from_the_grain_eV": -0.342, "k_mesh": [4, 4, 2], "energy_eV": -1091235.7442513865, "stress_GPa": [[5.4504, 0.0025, -0.0068], [0.0025, 4.1039, 0.3831], [-0.0068, 0.3831, -0.7885]], "total_site_moment_bohr_magnetons": 0.0, "start_made_by": "relaxation in the learned potential PET-OMat", "start_angstrom": {"symbols": ["Pt", "Pt", "Pt", "Pt", "Pt", "Pt", "Pt", "Pt", "Pt", "Pt", "Pt", "Pt", "Pt", "Pt", "Pt", "Pt", "Pt", "Pt", "Pt", "Pt", "Pt", "Al", "Pt", "Pt", "Pt", "Pt", "Pt", "Pt", "Pt", "Pt", "Pt", "Pt", "Pt", "Pt", "Pt", "Pt", "Pt", "Pt", "Pt", "Pt", "Pt", "Pt", "Pt", "Pt", "Pt", "Pt", "Pt", "Pt", "Pt", "Pt", "Pt", "Pt", "Pt", "Pt", "Pt", "Pt", "Pt", "Pt", "Pt", "Pt", "Pt", "Pt", "Pt", "Pt", "Pt", "Pt", "Pt", "Pt", "Pt", "Pt", "Pt", "Pt", "Pt", "Pt", "Pt", "Pt", "Pt", "Pt", "Pt", "Pt", "Pt", "Pt", "Pt", "Pt", "Pt", "Pt", "Pt", "Pt"], "cell": [[7.8796, 0.0, 0.0], [0.0, 8.809661, 0.0], [1.9699, 1.321449, 20.163874]], "positions": [[4.417393, 8.922407, 15.577176], [6.396451, 2.069245, 16.794311], [4.420741, 3.823213, 17.419297], [4.421192, 9.96125, 18.406977], [6.379322, 2.9822, 19.315514], [0.489761, 7.857892, 0.031967], [2.450409, 0.825975, 0.923396], [4.395125, 2.654434, 1.787439], [4.421395, 8.8405, 2.807584], [2.449582, 1.782267, 3.554821], [2.448877, 8.021137, 4.646323], [2.448562, 1.637668, 14.345006], [4.419429, 3.38445, 13.764367], [2.447651, 5.123254, 12.743759], [2.448195, 2.538529, 11.838876], [4.407904, 4.300883, 11.000135], [8.364004, 1.671265, 10.061962], [2.448887, 3.430451, 9.197078], [4.401564, 5.164715, 8.351962], [4.379365, 2.590492, 7.372637], [2.449513, 4.30751, 6.399319], [2.447337, 1.693296, 5.924813], [6.387938, 4.520512, 15.57635], [8.360183, 6.477486, 16.800177], [6.390445, 8.235132, 17.429095], [6.388498, 5.55686, 18.407011], [8.360872, 7.393242, 19.317425], [2.450944, 3.444794, 0.017443], [4.409029, 5.224311, 0.886505], [6.390115, 7.075026, 1.780368], [6.389959, 4.430439, 2.73355], [4.425113, 6.186991, 3.387435], [4.420988, 3.504228, 4.624603], [4.41513, 6.046797, 14.346389], [6.387182, 7.79194, 13.738359], [4.419006, 9.538483, 12.723556], [4.418725, 6.956728, 11.841536], [6.38812, 8.715555, 10.95759], [2.448604, 6.069295, 10.107174], [4.412532, 7.837886, 9.202656], [6.388606, 0.796379, 8.317622], [6.389176, 6.967539, 7.486593], [4.392307, 8.774946, 6.455484], [4.408784, 6.110601, 5.859673], [8.356602, 8.92108, 15.573731], [2.44597, 2.068511, 16.798727], [8.359428, 3.827949, 17.430836], [8.359658, 9.964355, 18.418024], [2.462291, 2.982835, 19.316744], [4.41188, 7.858116, 0.032466], [6.390751, 0.825077, 0.882766], [0.504404, 2.654412, 1.787669], [0.477714, 8.840619, 2.807485], [6.388786, 1.806125, 3.35622], [6.388562, 7.881534, 4.662574], [6.386152, 1.631654, 14.339345], [8.355634, 3.383884, 13.764069], [6.387568, 5.126057, 12.738316], [6.388455, 2.545339, 11.831966], [8.367831, 4.301071, 11.000013], [4.413006, 1.671424, 10.062494], [6.388112, 3.436165, 9.222735], [8.375395, 5.164952, 8.352559], [8.398977, 2.591084, 7.374648], [6.389366, 4.329707, 6.484913], [6.390487, 1.679745, 5.813884], [2.44562, 4.520213, 15.58099], [4.422328, 6.474141, 16.800361], [2.450173, 8.23451, 17.428638], [2.452489, 5.557173, 18.406845], [4.420951, 7.392596, 19.314402], [6.390345, 3.447078, 0.005409], [0.493125, 5.22414, 0.886658], [2.450057, 7.071639, 1.798747], [2.449835, 4.403753, 2.803814], [0.474377, 6.187073, 3.388], [0.478505, 3.50186, 4.624998], [8.358941, 6.046599, 14.345679], [2.448116, 7.794854, 13.755137], [8.35656, 9.539235, 12.723345], [8.357372, 6.957421, 11.841168], [2.448359, 8.712174, 10.983703], [6.38812, 6.059099, 10.105494], [8.364627, 7.83764, 9.202691], [2.449609, 0.807244, 8.297749], [2.44922, 7.018235, 7.463104], [8.385579, 8.773204, 6.457026], [8.370398, 6.109699, 5.859787]]}, "relaxed_by_dft_angstrom": {"symbols": ["Pt", "Pt", "Pt", "Pt", "Pt", "Pt", "Pt", "Pt", "Pt", "Pt", "Pt", "Pt", "Pt", "Pt", "Pt", "Pt", "Pt", "Pt", "Pt", "Pt", "Pt", "Al", "Pt", "Pt", "Pt", "Pt", "Pt", "Pt", "Pt", "Pt", "Pt", "Pt", "Pt", "Pt", "Pt", "Pt", "Pt", "Pt", "Pt", "Pt", "Pt", "Pt", "Pt", "Pt", "Pt", "Pt", "Pt", "Pt", "Pt", "Pt", "Pt", "Pt", "Pt", "Pt", "Pt", "Pt", "Pt", "Pt", "Pt", "Pt", "Pt", "Pt", "Pt", "Pt", "Pt", "Pt", "Pt", "Pt", "Pt", "Pt", "Pt", "Pt", "Pt", "Pt", "Pt", "Pt", "Pt", "Pt", "Pt", "Pt", "Pt", "Pt", "Pt", "Pt", "Pt", "Pt", "Pt", "Pt"], "cell": [[7.8796, 0.0, 0.0], [0.0, 8.809661, 0.0], [1.9699, 1.321449, 20.163874]], "positions": [[4.421183, 8.911305, 15.560788], [6.390458, 2.059501, 16.796411], [4.422343, 3.813947, 17.420543], [4.420635, 9.949071, 18.399916], [6.3735, 2.976774, 19.315179], [0.487848, 7.852208, 0.019783], [2.45038, 0.822004, 0.918526], [4.404939, 2.649853, 1.791349], [4.397358, 8.82865, 2.792146], [2.449838, 1.813516, 3.546759], [2.449043, 8.056368, 4.664724], [2.447264, 1.637642, 14.348982], [4.417728, 3.384291, 13.773557], [2.448906, 5.121478, 12.757253], [2.448496, 2.543142, 11.839429], [4.403135, 4.305852, 11.009126], [8.366739, 1.67808, 10.058742], [2.448892, 3.436214, 9.195171], [4.398209, 5.161635, 8.35833], [4.364301, 2.59469, 7.36267], [2.449548, 4.31345, 6.379231], [2.448883, 1.682367, 5.916462], [6.391148, 4.519521, 15.575067], [8.361528, 6.461908, 16.808344], [6.390372, 8.222519, 17.418571], [6.386675, 5.551224, 18.411291], [8.359225, 7.386996, 19.319272], [2.450479, 3.440599, 0.021399], [4.412671, 5.224794, 0.891851], [6.389504, 7.076227, 1.77443], [6.390344, 4.405008, 2.737499], [4.439889, 6.181504, 3.396883], [4.431753, 3.5182, 4.61553], [4.417483, 6.050152, 14.349796], [6.387303, 7.794758, 13.732518], [4.418342, 9.54556, 12.721409], [4.416261, 6.962288, 11.842182], [6.388056, 8.721685, 10.957916], [2.448812, 6.068848, 10.110875], [4.410967, 7.839611, 9.20338], [6.388529, 0.802886, 8.322271], [6.38881, 6.968318, 7.495136], [4.404311, 8.772471, 6.459569], [4.416148, 6.12044, 5.872879], [8.355658, 8.898239, 15.554693], [2.450397, 2.064616, 16.802112], [8.35665, 3.814019, 17.435756], [8.359408, 9.953881, 18.403606], [2.466227, 2.978321, 19.317697], [4.412227, 7.852169, 0.020014], [6.389647, 0.821702, 0.87406], [0.495068, 2.650094, 1.792091], [0.502148, 8.829086, 2.791606], [6.389078, 1.754544, 3.367734], [6.389331, 7.932824, 4.639199], [6.389048, 1.635158, 14.337565], [8.35873, 3.385757, 13.772586], [6.387625, 5.125744, 12.74263], [6.388082, 2.549124, 11.826631], [8.373358, 4.306361, 11.009279], [4.410102, 1.677817, 10.059058], [6.3884, 3.439061, 9.226663], [8.379064, 5.161916, 8.358695], [8.413475, 2.595047, 7.363362], [6.388594, 4.338985, 6.498943], [6.389458, 1.712083, 5.833566], [2.445933, 4.535108, 15.594609], [4.419368, 6.463666, 16.806393], [2.449156, 8.227518, 17.41894], [2.453617, 5.552088, 18.41348], [4.420519, 7.386447, 19.319318], [6.389403, 3.437785, 0.004078], [0.487565, 5.224978, 0.891537], [2.450067, 7.06751, 1.806054], [2.449498, 4.418108, 2.785956], [0.459556, 6.182836, 3.397095], [0.467961, 3.517196, 4.616403], [8.358935, 6.050117, 14.348572], [2.449861, 7.795333, 13.751826], [8.358052, 9.545655, 12.720183], [8.360253, 6.962941, 11.842065], [2.448746, 8.720898, 10.977812], [6.388229, 6.061095, 10.113258], [8.366265, 7.839564, 9.20367], [2.44905, 0.805713, 8.287406], [2.449104, 7.009328, 7.464293], [8.373753, 8.772098, 6.460441], [8.361752, 6.119394, 5.873162]]}}, {"cell": "Σ5(210) tilt boundary with one Al", "site": "in place of one Pt, 0.0 Å from site 8, 12 neighbours at 2.61–2.89 Å and the next at 3.90", "energy_from_the_grain_eV": -0.027, "k_mesh": [4, 4, 2], "energy_eV": -1091235.4317599547, "stress_GPa": [[5.3798, 0.0017, 0.0009], [0.0017, 3.9959, -0.2007], [0.0009, -0.2007, -0.897]], "total_site_moment_bohr_magnetons": 0.0, "start_made_by": "relaxation in the learned potential PET-OMat", "start_angstrom": {"symbols": ["Pt", "Pt", "Pt", "Pt", "Pt", "Pt", "Pt", "Pt", "Pt", "Pt", "Pt", "Pt", "Pt", "Pt", "Al", "Pt", "Pt", "Pt", "Pt", "Pt", "Pt", "Pt", "Pt", "Pt", "Pt", "Pt", "Pt", "Pt", "Pt", "Pt", "Pt", "Pt", "Pt", "Pt", "Pt", "Pt", "Pt", "Pt", "Pt", "Pt", "Pt", "Pt", "Pt", "Pt", "Pt", "Pt", "Pt", "Pt", "Pt", "Pt", "Pt", "Pt", "Pt", "Pt", "Pt", "Pt", "Pt", "Pt", "Pt", "Pt", "Pt", "Pt", "Pt", "Pt", "Pt", "Pt", "Pt", "Pt", "Pt", "Pt", "Pt", "Pt", "Pt", "Pt", "Pt", "Pt", "Pt", "Pt", "Pt", "Pt", "Pt", "Pt", "Pt", "Pt", "Pt", "Pt", "Pt", "Pt"], "cell": [[7.8796, 0.0, 0.0], [0.0, 8.809661, 0.0], [1.9699, 1.321449, 20.163874]], "positions": [[4.400561, 8.907964, 15.540546], [6.391969, 2.055964, 16.786508], [4.418878, 3.789444, 17.416877], [4.423436, 9.908086, 18.386892], [6.394081, 2.926201, 19.304781], [0.483128, 7.779577, 0.004496], [2.456099, 0.737533, 0.87028], [4.423242, 2.570295, 1.786673], [4.425624, 8.70249, 2.774395], [2.452996, 1.633639, 3.380011], [2.449252, 7.873529, 4.630312], [2.446815, 1.65861, 14.297773], [4.424281, 3.397424, 13.746668], [2.446838, 5.057542, 12.726549], [2.44393, 2.604803, 11.809574], [4.398818, 4.339275, 11.011081], [8.387097, 1.748825, 10.142975], [2.446686, 3.49187, 9.264486], [4.412892, 5.27848, 8.38222], [4.410481, 2.700857, 7.484934], [2.445085, 4.457195, 6.471977], [2.446171, 1.820026, 5.846383], [6.387986, 4.603982, 15.615492], [8.35838, 6.443719, 16.79023], [6.392223, 8.203895, 17.401463], [6.39259, 5.514235, 18.414098], [8.365353, 7.331312, 19.307539], [2.452935, 3.37544, 0.016874], [4.423233, 5.14733, 0.884041], [6.392671, 6.973607, 1.784239], [6.392066, 4.300141, 2.785256], [4.420048, 6.05377, 3.393248], [4.423236, 3.484137, 4.636461], [4.387979, 6.05372, 14.329603], [6.387276, 7.786976, 13.72719], [4.396785, 9.595569, 12.722248], [4.393584, 6.999327, 11.839952], [6.385629, 8.785137, 10.983467], [2.446211, 6.130643, 10.107328], [4.401996, 7.935247, 9.218074], [6.384702, 0.874133, 8.347652], [6.38619, 7.117218, 7.468382], [4.411333, 8.858653, 6.441087], [4.421936, 6.191938, 5.866553], [8.373823, 8.908247, 15.541587], [2.454558, 2.041075, 16.785265], [8.364839, 3.788383, 17.416937], [8.361718, 9.908674, 18.386144], [2.452683, 2.923985, 19.307387], [4.423569, 7.778497, 0.004143], [6.39128, 0.737397, 0.87275], [0.483151, 2.566437, 1.780581], [0.48027, 8.700609, 2.773746], [6.394503, 1.641982, 3.385123], [6.388187, 7.874244, 4.634923], [6.386673, 1.629843, 14.342931], [8.349145, 3.39733, 13.747943], [6.386404, 5.17096, 12.733025], [6.386829, 2.595628, 11.86514], [8.374423, 4.339166, 11.01104], [4.384422, 1.749889, 10.14494], [6.386088, 3.503652, 9.254722], [8.359867, 5.278255, 8.381139], [8.361605, 2.699816, 7.485194], [6.387475, 4.447653, 6.507415], [6.386152, 1.810622, 5.856774], [2.446445, 4.491693, 15.5584], [4.428519, 6.444503, 16.790488], [2.452159, 8.187584, 17.405194], [2.452833, 5.50701, 18.400623], [4.420794, 7.331025, 19.30782], [6.393654, 3.375976, 0.016824], [0.483534, 5.146151, 0.884042], [2.452763, 6.97514, 1.782317], [2.452583, 4.295186, 2.786873], [0.48616, 6.050875, 3.393077], [0.474585, 3.477125, 4.63093], [8.384182, 6.05375, 14.329234], [2.446341, 7.822597, 13.748778], [8.377007, 9.595896, 12.72159], [8.378913, 6.999328, 11.839577], [2.446693, 8.81052, 10.998276], [6.386293, 6.170702, 10.100432], [8.369008, 7.935223, 9.217934], [2.446309, 0.876316, 8.343528], [2.446324, 7.108626, 7.458965], [8.361369, 8.858984, 6.441458], [8.349824, 6.19317, 5.865185]]}, "relaxed_by_dft_angstrom": {"symbols": ["Pt", "Pt", "Pt", "Pt", "Pt", "Pt", "Pt", "Pt", "Pt", "Pt", "Pt", "Pt", "Pt", "Pt", "Al", "Pt", "Pt", "Pt", "Pt", "Pt", "Pt", "Pt", "Pt", "Pt", "Pt", "Pt", "Pt", "Pt", "Pt", "Pt", "Pt", "Pt", "Pt", "Pt", "Pt", "Pt", "Pt", "Pt", "Pt", "Pt", "Pt", "Pt", "Pt", "Pt", "Pt", "Pt", "Pt", "Pt", "Pt", "Pt", "Pt", "Pt", "Pt", "Pt", "Pt", "Pt", "Pt", "Pt", "Pt", "Pt", "Pt", "Pt", "Pt", "Pt", "Pt", "Pt", "Pt", "Pt", "Pt", "Pt", "Pt", "Pt", "Pt", "Pt", "Pt", "Pt", "Pt", "Pt", "Pt", "Pt", "Pt", "Pt", "Pt", "Pt", "Pt", "Pt", "Pt", "Pt"], "cell": [[7.8796, 0.0, 0.0], [0.0, 8.809661, 0.0], [1.9699, 1.321449, 20.163874]], "positions": [[4.397843, 8.889396, 15.524934], [6.393671, 2.065867, 16.784395], [4.416486, 3.783445, 17.418677], [4.422279, 9.903844, 18.376326], [6.392998, 2.922838, 19.3074], [0.482414, 7.778178, -0.002919], [2.454603, 0.739916, 0.867585], [4.423521, 2.575988, 1.78737], [4.424112, 8.711475, 2.764285], [2.452306, 1.64778, 3.376135], [2.450019, 7.881837, 4.618572], [2.447828, 1.670873, 14.300682], [4.442467, 3.400549, 13.763419], [2.447081, 5.045239, 12.740502], [2.447329, 2.603232, 11.826511], [4.395161, 4.333178, 11.028542], [8.381108, 1.747414, 10.140093], [2.446237, 3.477226, 9.283169], [4.407631, 5.274655, 8.397945], [4.409091, 2.69265, 7.486442], [2.445198, 4.439361, 6.488091], [2.44772, 1.803825, 5.843274], [6.389136, 4.63167, 15.623816], [8.351851, 6.439687, 16.795515], [6.390778, 8.206628, 17.390324], [6.391516, 5.509382, 18.417522], [8.36367, 7.329728, 19.307019], [2.451795, 3.377247, 0.017359], [4.422834, 5.151287, 0.888444], [6.391792, 6.97624, 1.779101], [6.391146, 4.30633, 2.789217], [4.419514, 6.07113, 3.397526], [4.425214, 3.503489, 4.641752], [4.378509, 6.063799, 14.329079], [6.387621, 7.788566, 13.705914], [4.389576, 9.607907, 12.717333], [4.392064, 7.004485, 11.829804], [6.386487, 8.787233, 10.976979], [2.446185, 6.129241, 10.117304], [4.398677, 7.936026, 9.206501], [6.386991, 0.871623, 8.342196], [6.386815, 7.106531, 7.469001], [4.417743, 8.843344, 6.424826], [4.41632, 6.173383, 5.87615], [8.378568, 8.892533, 15.526406], [2.451457, 2.038492, 16.783542], [8.366393, 3.784997, 17.419278], [8.361902, 9.904157, 18.379054], [2.451652, 2.919707, 19.309239], [4.422353, 7.778017, -0.006268], [6.39029, 0.739545, 0.872674], [0.481334, 2.570443, 1.781164], [0.480095, 8.708755, 2.764794], [6.392868, 1.646575, 3.386919], [6.389567, 7.864913, 4.626459], [6.386297, 1.610685, 14.345787], [8.33207, 3.399833, 13.763693], [6.386871, 5.181703, 12.74198], [6.386663, 2.602307, 11.870554], [8.377352, 4.333538, 11.029], [4.392397, 1.747184, 10.139112], [6.386665, 3.505632, 9.258119], [8.364961, 5.274728, 8.396874], [8.36446, 2.692046, 7.485985], [6.388392, 4.440088, 6.525583], [6.385597, 1.810891, 5.858275], [2.449078, 4.49841, 15.56372], [4.431397, 6.438782, 16.795503], [2.450971, 8.181475, 17.396944], [2.452254, 5.503146, 18.403453], [4.420087, 7.32914, 19.306735], [6.392844, 3.377458, 0.017656], [0.481986, 5.149904, 0.888863], [2.452655, 6.977228, 1.776284], [2.45216, 4.304888, 2.789136], [0.485032, 6.066717, 3.397338], [0.474027, 3.491678, 4.635077], [8.395969, 6.063151, 14.329204], [2.446977, 7.828139, 13.725526], [8.384153, 9.608096, 12.718165], [8.381066, 7.004858, 11.830146], [2.446699, 8.819576, 10.986129], [6.387051, 6.168807, 10.106633], [8.37457, 7.936499, 9.206225], [2.446634, 0.874889, 8.334914], [2.446574, 7.107181, 7.458377], [8.356446, 8.844554, 6.424274], [8.356486, 6.174416, 5.874625]]}}, {"cell": "Σ5(210) tilt boundary with one Al", "site": "interstitial, 10 neighbours at 2.40–3.01 Å and the next at 3.53", "energy_from_the_grain_eV": 0.107, "k_mesh": [4, 4, 2], "energy_eV": -1103772.0330951316, "stress_GPa": [[3.1317, 0.0047, -0.0058], [0.0047, 1.4495, 0.1462], [-0.0058, 0.1462, -3.4523]], "total_site_moment_bohr_magnetons": 0.0, "start_made_by": "relaxation in the learned potential PET-OMat", "start_angstrom": {"symbols": ["Pt", "Pt", "Pt", "Pt", "Pt", "Pt", "Pt", "Pt", "Pt", "Pt", "Pt", "Pt", "Pt", "Pt", "Pt", "Pt", "Pt", "Pt", "Pt", "Pt", "Pt", "Pt", "Pt", "Pt", "Pt", "Pt", "Pt", "Pt", "Pt", "Pt", "Pt", "Pt", "Pt", "Pt", "Pt", "Pt", "Pt", "Pt", "Pt", "Pt", "Pt", "Pt", "Pt", "Pt", "Pt", "Pt", "Pt", "Pt", "Pt", "Pt", "Pt", "Pt", "Pt", "Pt", "Pt", "Pt", "Pt", "Pt", "Pt", "Pt", "Pt", "Pt", "Pt", "Pt", "Pt", "Pt", "Pt", "Pt", "Pt", "Pt", "Pt", "Pt", "Pt", "Pt", "Pt", "Pt", "Pt", "Pt", "Pt", "Pt", "Pt", "Pt", "Pt", "Pt", "Pt", "Pt", "Pt", "Pt", "Al"], "cell": [[7.8796, 0.0, 0.0], [0.0, 8.809661, 0.0], [1.9699, 1.321449, 20.163874]], "positions": [[4.432153, 8.967214, 15.647996], [6.387156, 2.047103, 16.809529], [4.476271, 3.931929, 17.379959], [4.411123, 10.083177, 18.471111], [6.387646, 3.065753, 19.301262], [0.478528, 7.900903, 0.079743], [2.475114, 0.862137, 0.925149], [4.416672, 2.707808, 1.806097], [4.417418, 8.861184, 2.844667], [2.433473, 1.81097, 3.400645], [2.449172, 7.878597, 4.630407], [2.446424, 1.563272, 14.383644], [4.367016, 3.320412, 13.676483], [2.448026, 5.092916, 12.676884], [2.448068, 2.486065, 11.8386], [4.419377, 4.248668, 10.941218], [8.360962, 1.621211, 10.091265], [2.448804, 3.395222, 9.202143], [4.420799, 5.180468, 8.338015], [4.420646, 2.604428, 7.451341], [2.45003, 4.33725, 6.46662], [2.45243, 1.676224, 5.860793], [6.38871, 4.205261, 15.345883], [8.661469, 6.536342, 16.811878], [6.386856, 8.316157, 17.596742], [6.388741, 5.65314, 18.372458], [8.375277, 7.441578, 19.337914], [2.470499, 3.47481, 0.045801], [4.418066, 5.266837, 0.883971], [6.383562, 7.10228, 1.804292], [6.386934, 4.451338, 2.801007], [4.417409, 6.18984, 3.385454], [4.41696, 3.474863, 4.638084], [4.414117, 6.008977, 14.316634], [6.386338, 7.76992, 13.60543], [4.400132, 9.471046, 12.727752], [4.404787, 6.895146, 11.791152], [6.387698, 8.670906, 10.936807], [2.448967, 6.030744, 10.058294], [4.418538, 7.812964, 9.184731], [6.389012, 0.778663, 8.333898], [6.388802, 7.015977, 7.431793], [4.418556, 8.74409, 6.452979], [4.41778, 6.081008, 5.84703], [8.337564, 8.960065, 15.644835], [2.450491, 2.22866, 16.800486], [8.300356, 3.929504, 17.381327], [8.36427, 10.082967, 18.468934], [2.448702, 2.996941, 19.355035], [4.417472, 7.907575, 0.082036], [6.360995, 0.861457, 0.921806], [0.478953, 2.693982, 1.790061], [0.477801, 8.853988, 2.812966], [6.400907, 1.812534, 3.393634], [6.386989, 7.879602, 4.62846], [6.387605, 1.577664, 14.32736], [8.408612, 3.321477, 13.676847], [6.387719, 5.075898, 12.664483], [6.38787, 2.483451, 11.827348], [8.356892, 4.24857, 10.942584], [4.415446, 1.620894, 10.091311], [6.388502, 3.395801, 9.201273], [8.35684, 5.178608, 8.341349], [8.35732, 2.604392, 7.449128], [6.388023, 4.339785, 6.461224], [6.387297, 1.678713, 5.850897], [2.446268, 4.541986, 15.513467], [4.114333, 6.538608, 16.810073], [2.447096, 8.464479, 17.509195], [2.448777, 5.51362, 18.556979], [4.400304, 7.441065, 19.337656], [6.366798, 3.474674, 0.045693], [0.47903, 5.26204, 0.914739], [2.451516, 7.101993, 1.805025], [2.448123, 4.450405, 2.802878], [0.477181, 6.203269, 3.392035], [0.478509, 3.487648, 4.639265], [8.361007, 6.011003, 14.316758], [2.448772, 7.74252, 13.739946], [8.374593, 9.470931, 12.727302], [8.371082, 6.895204, 11.791202], [2.448051, 8.660465, 10.96723], [6.388098, 6.035848, 10.063862], [8.358547, 7.812392, 9.185092], [2.448445, 0.775323, 8.350236], [2.449585, 7.016611, 7.43593], [8.359449, 8.746281, 6.453471], [8.361979, 6.082327, 5.85276], [6.388139, 6.706788, 15.797646]]}, "relaxed_by_dft_angstrom": {"symbols": ["Pt", "Pt", "Pt", "Pt", "Pt", "Pt", "Pt", "Pt", "Pt", "Pt", "Pt", "Pt", "Pt", "Pt", "Pt", "Pt", "Pt", "Pt", "Pt", "Pt", "Pt", "Pt", "Pt", "Pt", "Pt", "Pt", "Pt", "Pt", "Pt", "Pt", "Pt", "Pt", "Pt", "Pt", "Pt", "Pt", "Pt", "Pt", "Pt", "Pt", "Pt", "Pt", "Pt", "Pt", "Pt", "Pt", "Pt", "Pt", "Pt", "Pt", "Pt", "Pt", "Pt", "Pt", "Pt", "Pt", "Pt", "Pt", "Pt", "Pt", "Pt", "Pt", "Pt", "Pt", "Pt", "Pt", "Pt", "Pt", "Pt", "Pt", "Pt", "Pt", "Pt", "Pt", "Pt", "Pt", "Pt", "Pt", "Pt", "Pt", "Pt", "Pt", "Pt", "Pt", "Pt", "Pt", "Pt", "Pt", "Al"], "cell": [[7.8796, 0.0, 0.0], [0.0, 8.809661, 0.0], [1.9699, 1.321449, 20.163874]], "positions": [[4.414912, 9.006694, 15.673062], [6.388212, 2.044269, 16.806579], [4.462376, 3.888069, 17.387496], [4.413878, 10.063495, 18.472645], [6.386864, 3.051425, 19.309189], [0.478292, 7.896241, 0.077118], [2.470012, 0.86057, 0.928086], [4.416953, 2.708066, 1.807815], [4.415974, 8.863733, 2.835028], [2.433918, 1.817075, 3.404078], [2.447977, 7.883293, 4.623279], [2.448208, 1.579152, 14.375048], [4.372488, 3.328721, 13.688896], [2.448675, 5.089977, 12.693266], [2.448576, 2.496697, 11.836101], [4.417949, 4.254404, 10.947183], [8.363332, 1.625638, 10.092764], [2.448328, 3.400404, 9.194841], [4.420659, 5.184802, 8.340707], [4.422118, 2.606247, 7.448807], [2.448007, 4.331795, 6.459602], [2.452306, 1.673388, 5.866303], [6.386956, 4.25136, 15.357448], [8.637881, 6.513308, 16.813559], [6.387672, 8.3092, 17.600237], [6.387458, 5.626974, 18.349512], [8.375787, 7.428394, 19.337394], [2.473766, 3.467454, 0.037856], [4.417409, 5.26087, 0.876387], [6.384268, 7.100424, 1.798449], [6.386096, 4.451841, 2.789348], [4.419965, 6.192802, 3.386476], [4.416864, 3.485908, 4.631871], [4.423896, 6.019333, 14.315453], [6.388459, 7.778773, 13.587407], [4.398562, 9.474876, 12.735058], [4.395931, 6.902612, 11.78565], [6.388178, 8.67681, 10.93871], [2.448108, 6.02998, 10.059722], [4.417717, 7.816882, 9.181274], [6.388319, 0.781487, 8.338995], [6.387355, 7.016111, 7.429215], [4.419853, 8.740743, 6.446266], [4.414926, 6.078927, 5.852836], [8.361465, 9.007223, 15.673035], [2.446214, 2.191873, 16.804606], [8.311888, 3.888658, 17.387396], [8.361663, 10.062855, 18.472859], [2.448532, 2.989899, 19.3572], [4.417519, 7.900279, 0.075709], [6.365782, 0.86083, 0.925393], [0.478753, 2.698261, 1.788305], [0.479822, 8.855219, 2.810339], [6.400922, 1.814737, 3.398639], [6.388747, 7.8855, 4.618628], [6.388177, 1.585676, 14.325355], [8.403369, 3.328734, 13.688143], [6.387312, 5.077107, 12.667921], [6.387853, 2.488617, 11.823038], [8.358065, 4.253493, 10.948686], [4.413327, 1.626304, 10.093271], [6.388828, 3.402297, 9.198316], [8.356113, 5.181894, 8.342583], [8.355305, 2.603814, 7.445478], [6.389508, 4.337132, 6.455814], [6.385685, 1.677385, 5.858337], [2.448438, 4.559924, 15.539213], [4.136918, 6.512564, 16.813737], [2.448503, 8.415742, 17.518061], [2.447341, 5.500311, 18.544423], [4.399695, 7.428984, 19.337368], [6.361245, 3.466858, 0.038342], [0.478495, 5.261598, 0.907077], [2.451329, 7.099027, 1.800546], [2.449859, 4.453807, 2.789892], [0.475483, 6.200382, 3.392982], [0.480529, 3.500779, 4.628145], [8.352081, 6.017966, 14.315487], [2.447575, 7.744773, 13.747147], [8.377382, 9.474954, 12.734617], [8.380058, 6.901838, 11.785761], [2.448215, 8.667455, 10.966673], [6.388496, 6.039619, 10.069589], [8.359396, 7.816311, 9.18032], [2.44898, 0.779786, 8.351153], [2.450411, 7.017514, 7.433247], [8.357654, 8.743479, 6.446569], [8.362817, 6.084434, 5.858952], [6.387636, 6.737689, 15.78001]]}}, {"cell": "clean Σ9(221) tilt boundary", "k_mesh": [4, 4, 2], "energy_eV": -1203525.8249037806, "stress_GPa": [[3.3946, -0.0, -0.0], [-0.0, 2.3259, 0.1208], [-0.0, 0.1208, -1.2792]], "total_site_moment_bohr_magnetons": 0.0, "start_made_by": "relaxation in the learned potential PET-OMat", "start_angstrom": {"symbols": ["Pt", "Pt", "Pt", "Pt", "Pt", "Pt", "Pt", "Pt", "Pt", "Pt", "Pt", "Pt", "Pt", "Pt", "Pt", "Pt", "Pt", "Pt", "Pt", "Pt", "Pt", "Pt", "Pt", "Pt", "Pt", "Pt", "Pt", "Pt", "Pt", "Pt", "Pt", "Pt", "Pt", "Pt", "Pt", "Pt", "Pt", "Pt", "Pt", "Pt", "Pt", "Pt", "Pt", "Pt", "Pt", "Pt", "Pt", "Pt", "Pt", "Pt", "Pt", "Pt", "Pt", "Pt", "Pt", "Pt", "Pt", "Pt", "Pt", "Pt", "Pt", "Pt", "Pt", "Pt", "Pt", "Pt", "Pt", "Pt", "Pt", "Pt", "Pt", "Pt", "Pt", "Pt", "Pt", "Pt", "Pt", "Pt", "Pt", "Pt", "Pt", "Pt", "Pt", "Pt", "Pt", "Pt", "Pt", "Pt", "Pt", "Pt", "Pt", "Pt", "Pt", "Pt", "Pt", "Pt"], "cell": [[8.357578, -0.0, -0.0], [-0.0, 8.357578, -0.0], [0.0, -0.835758, 21.700238]], "positions": [[0.687233, 4.968288, 16.364785], [2.080163, 0.817056, 17.518938], [0.687233, 3.093377, 18.173391], [2.080163, 5.440417, 18.677649], [0.687233, -0.65236, 19.332204], [2.080163, 1.646918, 20.132494], [0.687233, 4.044079, 20.742742], [2.080163, 6.387118, 21.317211], [0.687233, 1.113119, 0.409642], [2.080163, 3.456158, 0.984111], [0.687233, 5.853319, 1.594359], [2.080163, 8.152597, 2.394649], [0.687233, 2.059821, 3.049204], [2.080163, 4.40686, 3.553462], [0.687233, 6.683182, 4.207915], [2.080163, 2.531949, 5.362068], [2.080163, 7.262632, 15.732146], [0.687233, 1.244306, 15.19602], [2.080163, 3.504013, 14.542173], [0.687233, 5.818249, 13.769785], [2.080163, -0.184557, 13.14174], [0.687233, 2.145994, 12.554243], [2.080163, 4.441418, 11.825982], [0.687233, 6.758152, 11.163267], [2.080163, 0.742085, 10.563586], [0.687233, 3.058819, 9.900871], [2.080163, 5.354244, 9.17261], [0.687233, 7.684794, 8.585113], [2.080163, 1.681988, 7.957068], [0.687233, 3.996224, 7.18468], [2.080163, 6.255931, 6.530833], [0.687233, 0.237605, 5.994707], [3.473093, 4.968288, 16.364785], [4.866022, 0.817056, 17.518938], [3.473093, 3.093377, 18.173391], [4.866022, 5.440417, 18.677649], [3.473093, -0.65236, 19.332204], [4.866022, 1.646918, 20.132494], [3.473093, 4.044079, 20.742742], [4.866022, 6.387118, 21.317211], [3.473093, 1.113119, 0.409642], [4.866022, 3.456158, 0.984111], [3.473093, 5.853319, 1.594359], [4.866022, 8.152597, 2.394649], [3.473093, 2.059821, 3.049204], [4.866022, 4.40686, 3.553462], [3.473093, 6.683182, 4.207915], [4.866022, 2.531949, 5.362068], [4.866022, 7.262632, 15.732146], [3.473093, 1.244306, 15.19602], [4.866022, 3.504013, 14.542173], [3.473093, 5.818249, 13.769785], [4.866022, -0.184557, 13.14174], [3.473093, 2.145994, 12.554243], [4.866022, 4.441418, 11.825982], [3.473093, 6.758152, 11.163267], [4.866022, 0.742085, 10.563586], [3.473093, 3.058819, 9.900871], [4.866022, 5.354244, 9.17261], [3.473093, 7.684794, 8.585113], [4.866022, 1.681988, 7.957068], [3.473093, 3.996224, 7.18468], [4.866022, 6.255931, 6.530833], [3.473093, 0.237605, 5.994707], [6.258952, 4.968288, 16.364785], [7.651882, 0.817056, 17.518938], [6.258952, 3.093377, 18.173391], [7.651882, 5.440417, 18.677649], [6.258952, -0.65236, 19.332204], [7.651882, 1.646918, 20.132494], [6.258952, 4.044079, 20.742742], [7.651882, 6.387118, 21.317211], [6.258952, 1.113119, 0.409642], [7.651882, 3.456158, 0.984111], [6.258952, 5.853319, 1.594359], [7.651882, 8.152597, 2.394649], [6.258952, 2.059821, 3.049204], [7.651882, 4.40686, 3.553462], [6.258952, 6.683182, 4.207915], [7.651882, 2.531949, 5.362068], [7.651882, 7.262632, 15.732146], [6.258952, 1.244306, 15.19602], [7.651882, 3.504013, 14.542173], [6.258952, 5.818249, 13.769785], [7.651882, -0.184557, 13.14174], [6.258952, 2.145994, 12.554243], [7.651882, 4.441418, 11.825982], [6.258952, 6.758152, 11.163267], [7.651882, 0.742085, 10.563586], [6.258952, 3.058819, 9.900871], [7.651882, 5.354244, 9.17261], [6.258952, 7.684794, 8.585113], [7.651882, 1.681988, 7.957068], [6.258952, 3.996224, 7.18468], [7.651882, 6.255931, 6.530833], [6.258952, 0.237605, 5.994707]]}, "relaxed_by_dft_angstrom": {"symbols": ["Pt", "Pt", "Pt", "Pt", "Pt", "Pt", "Pt", "Pt", "Pt", "Pt", "Pt", "Pt", "Pt", "Pt", "Pt", "Pt", "Pt", "Pt", "Pt", "Pt", "Pt", "Pt", "Pt", "Pt", "Pt", "Pt", "Pt", "Pt", "Pt", "Pt", "Pt", "Pt", "Pt", "Pt", "Pt", "Pt", "Pt", "Pt", "Pt", "Pt", "Pt", "Pt", "Pt", "Pt", "Pt", "Pt", "Pt", "Pt", "Pt", "Pt", "Pt", "Pt", "Pt", "Pt", "Pt", "Pt", "Pt", "Pt", "Pt", "Pt", "Pt", "Pt", "Pt", "Pt", "Pt", "Pt", "Pt", "Pt", "Pt", "Pt", "Pt", "Pt", "Pt", "Pt", "Pt", "Pt", "Pt", "Pt", "Pt", "Pt", "Pt", "Pt", "Pt", "Pt", "Pt", "Pt", "Pt", "Pt", "Pt", "Pt", "Pt", "Pt", "Pt", "Pt", "Pt", "Pt"], "cell": [[8.357578, 0.0, 0.0], [0.0, 8.357578, 0.0], [0.0, -0.835758, 21.700238]], "positions": [[0.687233, 4.967512, 16.358728], [2.080163, 0.787674, 17.532526], [0.687233, 3.085748, 18.166855], [2.080163, 5.41784, 18.670108], [0.687233, -0.672473, 19.336219], [2.080163, 1.645806, 20.129926], [0.687233, 4.046754, 20.746951], [2.080163, 6.384783, 21.322869], [0.687233, 1.115454, 0.403984], [2.080163, 3.453483, 0.979902], [0.687233, 5.854431, 1.596927], [2.080163, 8.172711, 2.390634], [0.687233, 2.082397, 3.056745], [2.080163, 4.414489, 3.559998], [0.687233, 6.712563, 4.194327], [2.080163, 2.532725, 5.368125], [2.080163, 7.266, 15.711458], [0.687233, 1.245569, 15.215263], [2.080163, 3.506523, 14.548405], [0.687233, 5.819234, 13.757438], [2.080163, -0.182701, 13.127717], [0.687233, 2.153963, 12.572871], [2.080163, 4.440197, 11.824924], [0.687233, 6.74884, 11.146258], [2.080163, 0.751398, 10.580595], [0.687233, 3.06004, 9.901929], [2.080163, 5.346274, 9.153982], [0.687233, 7.682938, 8.599136], [2.080163, 1.681003, 7.969415], [0.687233, 3.993714, 7.178448], [2.080163, 6.254669, 6.51159], [0.687233, 0.234237, 6.015395], [3.473093, 4.967512, 16.358728], [4.866022, 0.787674, 17.532526], [3.473093, 3.085748, 18.166855], [4.866022, 5.41784, 18.670108], [3.473093, -0.672473, 19.336219], [4.866022, 1.645806, 20.129926], [3.473093, 4.046754, 20.746951], [4.866022, 6.384783, 21.322869], [3.473093, 1.115454, 0.403984], [4.866022, 3.453483, 0.979902], [3.473093, 5.854431, 1.596927], [4.866022, 8.172711, 2.390634], [3.473093, 2.082397, 3.056745], [4.866022, 4.414489, 3.559998], [3.473093, 6.712563, 4.194327], [4.866022, 2.532725, 5.368125], [4.866022, 7.266, 15.711458], [3.473093, 1.245569, 15.215263], [4.866022, 3.506523, 14.548405], [3.473093, 5.819234, 13.757438], [4.866022, -0.182701, 13.127717], [3.473093, 2.153963, 12.572871], [4.866022, 4.440197, 11.824924], [3.473093, 6.74884, 11.146258], [4.866022, 0.751398, 10.580595], [3.473093, 3.06004, 9.901929], [4.866022, 5.346274, 9.153982], [3.473093, 7.682938, 8.599136], [4.866022, 1.681003, 7.969415], [3.473093, 3.993714, 7.178448], [4.866022, 6.254669, 6.51159], [3.473093, 0.234237, 6.015395], [6.258952, 4.967512, 16.358728], [7.651882, 0.787674, 17.532526], [6.258952, 3.085748, 18.166855], [7.651882, 5.41784, 18.670108], [6.258952, -0.672473, 19.336219], [7.651882, 1.645806, 20.129926], [6.258952, 4.046754, 20.746951], [7.651882, 6.384783, 21.322869], [6.258952, 1.115454, 0.403984], [7.651882, 3.453483, 0.979902], [6.258952, 5.854431, 1.596927], [7.651882, 8.172711, 2.390634], [6.258952, 2.082397, 3.056745], [7.651882, 4.414489, 3.559998], [6.258952, 6.712563, 4.194327], [7.651882, 2.532725, 5.368125], [7.651882, 7.266, 15.711458], [6.258952, 1.245569, 15.215263], [7.651882, 3.506523, 14.548405], [6.258952, 5.819234, 13.757438], [7.651882, -0.182701, 13.127717], [6.258952, 2.153963, 12.572871], [7.651882, 4.440197, 11.824924], [6.258952, 6.74884, 11.146258], [7.651882, 0.751398, 10.580595], [6.258952, 3.06004, 9.901929], [7.651882, 5.346274, 9.153982], [6.258952, 7.682938, 8.599136], [7.651882, 1.681003, 7.969415], [6.258952, 3.993714, 7.178448], [7.651882, 6.254669, 6.51159], [6.258952, 0.234237, 6.015395]]}}, {"cell": "Σ9(221) tilt boundary with one Al", "site": "in place of one Pt, 0.0 Å from site 8, with like sites only 2.78 Å apart, 12 neighbours at 2.61–2.83 Å and the next at 3.89", "energy_from_the_grain_eV": -0.113, "k_mesh": [4, 4, 2], "energy_eV": -1191532.5127646893, "stress_GPa": [[3.7429, -0.0, -0.0], [-0.0, 2.4897, 0.0903], [-0.0, 0.0903, -0.8694]], "total_site_moment_bohr_magnetons": 0.0, "start_made_by": "relaxation in the learned potential PET-OMat", "start_angstrom": {"symbols": ["Pt", "Pt", "Pt", "Pt", "Pt", "Pt", "Pt", "Pt", "Pt", "Pt", "Pt", "Pt", "Pt", "Pt", "Pt", "Pt", "Pt", "Pt", "Pt", "Pt", "Pt", "Pt", "Pt", "Pt", "Pt", "Pt", "Pt", "Pt", "Pt", "Pt", "Pt", "Pt", "Pt", "Pt", "Pt", "Pt", "Pt", "Pt", "Pt", "Pt", "Pt", "Pt", "Pt", "Pt", "Pt", "Pt", "Pt", "Pt", "Pt", "Pt", "Pt", "Pt", "Pt", "Pt", "Pt", "Pt", "Pt", "Pt", "Pt", "Pt", "Pt", "Pt", "Pt", "Pt", "Pt", "Pt", "Pt", "Pt", "Pt", "Pt", "Al", "Pt", "Pt", "Pt", "Pt", "Pt", "Pt", "Pt", "Pt", "Pt", "Pt", "Pt", "Pt", "Pt", "Pt", "Pt", "Pt", "Pt", "Pt", "Pt", "Pt", "Pt", "Pt", "Pt", "Pt", "Pt"], "cell": [[8.357578, 0.0, 0.0], [0.0, 8.357578, 0.0], [0.0, -0.835758, 21.700238]], "positions": [[0.69047, 4.973285, 16.359802], [2.081107, 0.795202, 17.543637], [0.683281, 3.098677, 18.164501], [2.081107, 5.404105, 18.692245], [0.701877, -0.663443, 19.365299], [2.081107, 1.684756, 20.137552], [0.620805, 4.056295, 20.7359], [2.081107, 6.375497, 21.335698], [0.69303, 1.147419, 0.416333], [2.081107, 3.490085, 0.975217], [0.690798, 5.853258, 1.596685], [2.081107, 8.159925, 2.392541], [0.692348, 2.050462, 3.067886], [2.081107, 4.405275, 3.556998], [0.682808, 6.70297, 4.202627], [2.081107, 2.545931, 5.373642], [2.081107, 7.271042, 15.722467], [0.685747, 1.247519, 15.227191], [2.081107, 3.502578, 14.550116], [0.688647, 5.821005, 13.765331], [2.081107, -0.179755, 13.1365], [0.687141, 2.153598, 12.579538], [2.081107, 4.440645, 11.830283], [0.687907, 6.750402, 11.153882], [2.081107, 0.752282, 10.585244], [0.687896, 3.060954, 9.906651], [2.081107, 5.348525, 9.160012], [0.688113, 7.687226, 8.603862], [2.081107, 1.683671, 7.970893], [0.686409, 3.996706, 7.180704], [2.081107, 6.260102, 6.517821], [0.688235, 0.239297, 6.013009], [3.471744, 4.973285, 16.359802], [4.863899, 0.810582, 17.549367], [3.478933, 3.098677, 18.164501], [4.876884, 5.4649, 18.679567], [3.460337, -0.663443, 19.365299], [4.875764, 1.670644, 20.142729], [3.541409, 4.056295, 20.7359], [4.890935, 6.350819, 21.304507], [3.469185, 1.147419, 0.416333], [4.890548, 3.487822, 0.94731], [3.471417, 5.853258, 1.596685], [4.871991, 8.145775, 2.376742], [3.469866, 2.050462, 3.067886], [4.867281, 4.409236, 3.535206], [3.479407, 6.70297, 4.202627], [4.873435, 2.537766, 5.35922], [4.868553, 7.270204, 15.732502], [3.476467, 1.247519, 15.227191], [4.870144, 3.505282, 14.560902], [3.473567, 5.821005, 13.765331], [4.866669, -0.184491, 13.139971], [3.475074, 2.153598, 12.579538], [4.86751, 4.440623, 11.834346], [3.474307, 6.750402, 11.153882], [4.866441, 0.753624, 10.589248], [3.474318, 3.060954, 9.906651], [4.867146, 5.346508, 9.16131], [3.474101, 7.687226, 8.603862], [4.866609, 1.685508, 7.969728], [3.475805, 3.996706, 7.180704], [4.866723, 6.262222, 6.525788], [3.473979, 0.239297, 6.013009], [6.259896, 4.95837, 16.374797], [7.655894, 0.810582, 17.549367], [6.259896, 3.145586, 18.273822], [7.642908, 5.4649, 18.679567], [6.259896, -0.632171, 19.349446], [7.644028, 1.670644, 20.142729], [6.259896, 4.044121, 20.729355], [7.628858, 6.350819, 21.304507], [6.259896, 1.100392, 0.398506], [7.629244, 3.487822, 0.94731], [6.259896, 5.835995, 1.555859], [7.647801, 8.145775, 2.376742], [6.259896, 2.07479, 3.025654], [7.652511, 4.409236, 3.535206], [6.259896, 6.70796, 4.215882], [7.646357, 2.537766, 5.35922], [7.65124, 7.270204, 15.732502], [6.259896, 1.239933, 15.22631], [7.649648, 3.505282, 14.560902], [6.259896, 5.819483, 13.772016], [7.653123, -0.184491, 13.139971], [6.259896, 2.153335, 12.582581], [7.652283, 4.440623, 11.834346], [6.259896, 6.750013, 11.155748], [7.653351, 0.753624, 10.589248], [6.259896, 3.060305, 9.907937], [7.652646, 5.346508, 9.16131], [6.259896, 7.687668, 8.611424], [7.653183, 1.685508, 7.969728], [6.259896, 3.995577, 7.178009], [7.653069, 6.262222, 6.525788], [6.259896, 0.238907, 6.024215]]}, "relaxed_by_dft_angstrom": {"symbols": ["Pt", "Pt", "Pt", "Pt", "Pt", "Pt", "Pt", "Pt", "Pt", "Pt", "Pt", "Pt", "Pt", "Pt", "Pt", "Pt", "Pt", "Pt", "Pt", "Pt", "Pt", "Pt", "Pt", "Pt", "Pt", "Pt", "Pt", "Pt", "Pt", "Pt", "Pt", "Pt", "Pt", "Pt", "Pt", "Pt", "Pt", "Pt", "Pt", "Pt", "Pt", "Pt", "Pt", "Pt", "Pt", "Pt", "Pt", "Pt", "Pt", "Pt", "Pt", "Pt", "Pt", "Pt", "Pt", "Pt", "Pt", "Pt", "Pt", "Pt", "Pt", "Pt", "Pt", "Pt", "Pt", "Pt", "Pt", "Pt", "Pt", "Pt", "Al", "Pt", "Pt", "Pt", "Pt", "Pt", "Pt", "Pt", "Pt", "Pt", "Pt", "Pt", "Pt", "Pt", "Pt", "Pt", "Pt", "Pt", "Pt", "Pt", "Pt", "Pt", "Pt", "Pt", "Pt", "Pt"], "cell": [[8.357578, 0.0, 0.0], [0.0, 8.357578, 0.0], [0.0, -0.835758, 21.700238]], "positions": [[0.684773, 4.966757, 16.367337], [2.081107, 0.793328, 17.535802], [0.69462, 3.094244, 18.171212], [2.081107, 5.408309, 18.698253], [0.696171, -0.659377, 19.358489], [2.081107, 1.671986, 20.136394], [0.629762, 4.054063, 20.741761], [2.081107, 6.382017, 21.333559], [0.692942, 1.151131, 0.419198], [2.081107, 3.505123, 0.974595], [0.691142, 5.863604, 1.600519], [2.081107, 8.155796, 2.39151], [0.692764, 2.044925, 3.060456], [2.081107, 4.406986, 3.554955], [0.682443, 6.703125, 4.209962], [2.081107, 2.545118, 5.367322], [2.081107, 7.259666, 15.727182], [0.688362, 1.241362, 15.220433], [2.081107, 3.502069, 14.551504], [0.687354, 5.816911, 13.770014], [2.081107, -0.182391, 13.139858], [0.686844, 2.152215, 12.576156], [2.081107, 4.440241, 11.832088], [0.687632, 6.751736, 11.157411], [2.081107, 0.751296, 10.583249], [0.687596, 3.061737, 9.904953], [2.081107, 5.3498, 9.164629], [0.688259, 7.688218, 8.602867], [2.081107, 1.686595, 7.969124], [0.687625, 3.998527, 7.178114], [2.081107, 6.2635, 6.522614], [0.687845, 0.244244, 6.012675], [3.477441, 4.966757, 16.367337], [4.865395, 0.824711, 17.540811], [3.467594, 3.094244, 18.171212], [4.872188, 5.454349, 18.702004], [3.466043, -0.659377, 19.358489], [4.876804, 1.671977, 20.148688], [3.532452, 4.054063, 20.741761], [4.890682, 6.353037, 21.303403], [3.469272, 1.151131, 0.419198], [4.890189, 3.496582, 0.947222], [3.471072, 5.863604, 1.600519], [4.872997, 8.139688, 2.373078], [3.46945, 2.044925, 3.060456], [4.859291, 4.407939, 3.529751], [3.479771, 6.703125, 4.209962], [4.874773, 2.540138, 5.355046], [4.867558, 7.268271, 15.73707], [3.473852, 1.241362, 15.220433], [4.871231, 3.502882, 14.56339], [3.47486, 5.816911, 13.770014], [4.866549, -0.186165, 13.141267], [3.475371, 2.152215, 12.576156], [4.867294, 4.440371, 11.834121], [3.474582, 6.751736, 11.157411], [4.867291, 0.753058, 10.585031], [3.474619, 3.061737, 9.904953], [4.866885, 5.349156, 9.162539], [3.473956, 7.688218, 8.602867], [4.867439, 1.688399, 7.965438], [3.474589, 3.998527, 7.178114], [4.865801, 6.263926, 6.528997], [3.474369, 0.244244, 6.012675], [6.259896, 4.973998, 16.385479], [7.654397, 0.824711, 17.540811], [6.259896, 3.137165, 18.261562], [7.647604, 5.454349, 18.702004], [6.259896, -0.629449, 19.345557], [7.642988, 1.671977, 20.148688], [6.259896, 4.03488, 20.715992], [7.62911, 6.353037, 21.303403], [6.259896, 1.102795, 0.402434], [7.629603, 3.496582, 0.947222], [6.259896, 5.831046, 1.548484], [7.646795, 8.139688, 2.373078], [6.259896, 2.069744, 3.022151], [7.660501, 4.407939, 3.529751], [6.259896, 6.693218, 4.219089], [7.645019, 2.540138, 5.355046], [7.652234, 7.268271, 15.73707], [6.259896, 1.237322, 15.21942], [7.648561, 3.502882, 14.56339], [6.259896, 5.815271, 13.774428], [7.653243, -0.186165, 13.141267], [6.259896, 2.152492, 12.58015], [7.652498, 4.440371, 11.834121], [6.259896, 6.751567, 11.158269], [7.652502, 0.753058, 10.585031], [6.259896, 3.06211, 9.905544], [7.652907, 5.349156, 9.162539], [6.259896, 7.689917, 8.60611], [7.652354, 1.688399, 7.965438], [6.259896, 3.999832, 7.176758], [7.653992, 6.263926, 6.528997], [6.259896, 0.240609, 6.014825]]}}, {"cell": "Σ9(221) tilt boundary with one Al", "site": "in place of one Pt, 0.0 Å from site 5, with like sites only 2.76 Å apart, 12 neighbours at 2.71–2.85 Å and the next at 3.84", "energy_from_the_grain_eV": 0.006, "k_mesh": [4, 4, 2], "energy_eV": -1191532.3932675587, "stress_GPa": [[3.7016, -0.0, -0.0], [-0.0, 2.4732, 0.1466], [-0.0, 0.1466, -0.83]], "total_site_moment_bohr_magnetons": 0.0, "start_made_by": "relaxation in the learned potential PET-OMat", "start_angstrom": {"symbols": ["Pt", "Pt", "Pt", "Pt", "Pt", "Pt", "Pt", "Pt", "Pt", "Pt", "Pt", "Pt", "Pt", "Pt", "Pt", "Pt", "Pt", "Pt", "Pt", "Pt", "Pt", "Pt", "Pt", "Pt", "Pt", "Pt", "Pt", "Pt", "Pt", "Pt", "Pt", "Pt", "Pt", "Pt", "Pt", "Pt", "Pt", "Pt", "Pt", "Pt", "Al", "Pt", "Pt", "Pt", "Pt", "Pt", "Pt", "Pt", "Pt", "Pt", "Pt", "Pt", "Pt", "Pt", "Pt", "Pt", "Pt", "Pt", "Pt", "Pt", "Pt", "Pt", "Pt", "Pt", "Pt", "Pt", "Pt", "Pt", "Pt", "Pt", "Pt", "Pt", "Pt", "Pt", "Pt", "Pt", "Pt", "Pt", "Pt", "Pt", "Pt", "Pt", "Pt", "Pt", "Pt", "Pt", "Pt", "Pt", "Pt", "Pt", "Pt", "Pt", "Pt", "Pt", "Pt", "Pt"], "cell": [[8.357578, 0.0, 0.0], [0.0, 8.357578, 0.0], [0.0, -0.835758, 21.700238]], "positions": [[0.690546, 4.984353, 16.371159], [2.083549, 0.798647, 17.548763], [0.678911, 3.085144, 18.16333], [2.077015, 5.409356, 18.69788], [0.686645, -0.683925, 19.340597], [2.106726, 1.620215, 20.154221], [0.686141, 3.99808, 20.767054], [2.096081, 6.40418, 21.345299], [0.74506, 1.106988, 0.401844], [2.103649, 3.406682, 0.979541], [0.686698, 5.871323, 1.593968], [2.106118, 8.198002, 2.356686], [0.686258, 2.070562, 3.068825], [2.078839, 4.415576, 3.554013], [0.678635, 6.685893, 4.204256], [2.080841, 2.53861, 5.371233], [2.081374, 7.277607, 15.723097], [0.687363, 1.256614, 15.223459], [2.082518, 3.516027, 14.559052], [0.689215, 5.82783, 13.764264], [2.080895, -0.173391, 13.135202], [0.688854, 2.164068, 12.579451], [2.081588, 4.449324, 11.83123], [0.688802, 6.759709, 11.15262], [2.081149, 0.761844, 10.584136], [0.68866, 3.070731, 9.906264], [2.082057, 5.358406, 9.158517], [0.690385, 7.699028, 8.601129], [2.081196, 1.692697, 7.969569], [0.68891, 4.012419, 7.184981], [2.084162, 6.270345, 6.511432], [0.688883, 0.244859, 6.002684], [3.474037, 4.981839, 16.3754], [4.864525, 0.798647, 17.548763], [3.474037, 3.087684, 18.187981], [4.871059, 5.409356, 18.69788], [3.474037, -0.668605, 19.371709], [4.841348, 1.620215, 20.154221], [3.474037, 4.058718, 20.758836], [4.851993, 6.40418, 21.345299], [3.474037, 1.114941, 0.367127], [4.844425, 3.406682, 0.979541], [3.474037, 5.833541, 1.601234], [4.841956, 8.198002, 2.356686], [3.474037, 2.115923, 3.017062], [4.869235, 4.415576, 3.554013], [3.474037, 6.735492, 4.176214], [4.867233, 2.53861, 5.371233], [4.8667, 7.277607, 15.723097], [3.474037, 1.252406, 15.224889], [4.865555, 3.516027, 14.559052], [3.474037, 5.827913, 13.766797], [4.867178, -0.173391, 13.135202], [3.474037, 2.162993, 12.579278], [4.866485, 4.449324, 11.83123], [3.474037, 6.759346, 11.152694], [4.866925, 0.761844, 10.584136], [3.474037, 3.070868, 9.904978], [4.866017, 5.358406, 9.158517], [3.474037, 7.694329, 8.600232], [4.866878, 1.692697, 7.969569], [3.474037, 4.005931, 7.17755], [4.863912, 6.270345, 6.511432], [3.474037, 0.245869, 6.009561], [6.257528, 4.984353, 16.371159], [7.652826, 0.788571, 17.53725], [6.269163, 3.085144, 18.16333], [7.652826, 5.39996, 18.696819], [6.261429, -0.683925, 19.340597], [7.652826, 1.610481, 20.139939], [6.261933, 3.99808, 20.767054], [7.652826, 6.384685, 21.330106], [6.203014, 1.106988, 0.401844], [7.652826, 3.41328, 0.986151], [6.261376, 5.871323, 1.593968], [7.652826, 8.182593, 2.379577], [6.261815, 2.070562, 3.068825], [7.652826, 4.40938, 3.541087], [6.269438, 6.685893, 4.204256], [7.652826, 2.553339, 5.378379], [7.652826, 7.27389, 15.712722], [6.260711, 1.256614, 15.223459], [7.652826, 3.518617, 14.557719], [6.258858, 5.82783, 13.764264], [7.652826, -0.172329, 13.131638], [6.25922, 2.164068, 12.579451], [7.652826, 4.44978, 11.83096], [6.259271, 6.759709, 11.15262], [7.652826, 0.763322, 10.584629], [6.259414, 3.070731, 9.906264], [7.652826, 5.359945, 9.164169], [6.257689, 7.699028, 8.601129], [7.652826, 1.693795, 7.969692], [6.259164, 4.012419, 7.184981], [7.652826, 6.281329, 6.533841], [6.25919, 0.244859, 6.002684]]}, "relaxed_by_dft_angstrom": {"symbols": ["Pt", "Pt", "Pt", "Pt", "Pt", "Pt", "Pt", "Pt", "Pt", "Pt", "Pt", "Pt", "Pt", "Pt", "Pt", "Pt", "Pt", "Pt", "Pt", "Pt", "Pt", "Pt", "Pt", "Pt", "Pt", "Pt", "Pt", "Pt", "Pt", "Pt", "Pt", "Pt", "Pt", "Pt", "Pt", "Pt", "Pt", "Pt", "Pt", "Pt", "Al", "Pt", "Pt", "Pt", "Pt", "Pt", "Pt", "Pt", "Pt", "Pt", "Pt", "Pt", "Pt", "Pt", "Pt", "Pt", "Pt", "Pt", "Pt", "Pt", "Pt", "Pt", "Pt", "Pt", "Pt", "Pt", "Pt", "Pt", "Pt", "Pt", "Pt", "Pt", "Pt", "Pt", "Pt", "Pt", "Pt", "Pt", "Pt", "Pt", "Pt", "Pt", "Pt", "Pt", "Pt", "Pt", "Pt", "Pt", "Pt", "Pt", "Pt", "Pt", "Pt", "Pt", "Pt", "Pt"], "cell": [[8.357578, 0.0, 0.0], [0.0, 8.357578, 0.0], [0.0, -0.835758, 21.700238]], "positions": [[0.692931, 4.986448, 16.377742], [2.083934, 0.799757, 17.545336], [0.678972, 3.085019, 18.163067], [2.077938, 5.413072, 18.711356], [0.683245, -0.684463, 19.339395], [2.107246, 1.619274, 20.152792], [0.68614, 3.994826, 20.76839], [2.095658, 6.411492, 21.35329], [0.739104, 1.111292, 0.401297], [2.104009, 3.410531, 0.975174], [0.687768, 5.868474, 1.593218], [2.104186, 8.196071, 2.358078], [0.684665, 2.074774, 3.059656], [2.073926, 4.412095, 3.55291], [0.680942, 6.686977, 4.204205], [2.084384, 2.529503, 5.365304], [2.0825, 7.27507, 15.724226], [0.688068, 1.255484, 15.221875], [2.08215, 3.51571, 14.561718], [0.689784, 5.826411, 13.767473], [2.081406, -0.173592, 13.136254], [0.688928, 2.163904, 12.577869], [2.081032, 4.448772, 11.832194], [0.688663, 6.761056, 11.155478], [2.081646, 0.762577, 10.580657], [0.688583, 3.072751, 9.904509], [2.081098, 5.360257, 9.15899], [0.69013, 7.69956, 8.600729], [2.082725, 1.695143, 7.967842], [0.688522, 4.008854, 7.179839], [2.082615, 6.268271, 6.512981], [0.688819, 0.243261, 6.001795], [3.474037, 4.981499, 16.38256], [4.86414, 0.799757, 17.545336], [3.474037, 3.09022, 18.194592], [4.870136, 5.413072, 18.711356], [3.474037, -0.660821, 19.379984], [4.840828, 1.619274, 20.152792], [3.474037, 4.062042, 20.76801], [4.852416, 6.411492, 21.35329], [3.474037, 1.118328, 0.373952], [4.844065, 3.410531, 0.975174], [3.474037, 5.83808, 1.606717], [4.843888, 8.196071, 2.358078], [3.474037, 2.122157, 3.001419], [4.874148, 4.412095, 3.55291], [3.474037, 6.717591, 4.182786], [4.86369, 2.529503, 5.365304], [4.865574, 7.27507, 15.724226], [3.474037, 1.251977, 15.224165], [4.865924, 3.51571, 14.561718], [3.474037, 5.824984, 13.769023], [4.866668, -0.173592, 13.136254], [3.474037, 2.162525, 12.578949], [4.867042, 4.448772, 11.832194], [3.474037, 6.75994, 11.154343], [4.866428, 0.762577, 10.580657], [3.474037, 3.074109, 9.903903], [4.866976, 5.360257, 9.15899], [3.474037, 7.695804, 8.596962], [4.865349, 1.695143, 7.967842], [3.474037, 4.009033, 7.174894], [4.865459, 6.268271, 6.512981], [3.474037, 0.242865, 6.004032], [6.255143, 4.986448, 16.377742], [7.652826, 0.786484, 17.529534], [6.269102, 3.085019, 18.163067], [7.652826, 5.399369, 18.699987], [6.264829, -0.684463, 19.339395], [7.652826, 1.601335, 20.127024], [6.261934, 3.994826, 20.76839], [7.652826, 6.381418, 21.329696], [6.208969, 1.111292, 0.401297], [7.652826, 3.419776, 0.980736], [6.260305, 5.868474, 1.593218], [7.652826, 8.181469, 2.381891], [6.263409, 2.074774, 3.059656], [7.652826, 4.413709, 3.543665], [6.267131, 6.686977, 4.204205], [7.652826, 2.547875, 5.369319], [7.652826, 7.270569, 15.712807], [6.260006, 1.255484, 15.221875], [7.652826, 3.517973, 14.56092], [6.25829, 5.826411, 13.767473], [7.652826, -0.17184, 13.132769], [6.259146, 2.163904, 12.577869], [7.652826, 4.449697, 11.831777], [6.259411, 6.761056, 11.155478], [7.652826, 0.764685, 10.582213], [6.259491, 3.072751, 9.904509], [7.652826, 5.361338, 9.164009], [6.257944, 7.69956, 8.600729], [7.652826, 1.69386, 7.967738], [6.259552, 4.008854, 7.179839], [7.652826, 6.280123, 6.536083], [6.259255, 0.243261, 6.001795]]}}, {"cell": "Σ9(221) tilt boundary with one Al", "site": "in place of one Pt, 0.1 Å from site 1, with like sites only 2.79 Å apart, 10 neighbours at 2.51–2.77 Å and the next at 3.83", "energy_from_the_grain_eV": 0.026, "k_mesh": [4, 4, 2], "energy_eV": -1191532.3635194844, "stress_GPa": [[3.7513, -0.0, -0.0], [-0.0, 2.8492, 0.0712], [-0.0, 0.0712, -0.38]], "total_site_moment_bohr_magnetons": 0.0, "start_made_by": "relaxation in the learned potential PET-OMat", "start_angstrom": {"symbols": ["Pt", "Pt", "Pt", "Pt", "Pt", "Pt", "Pt", "Pt", "Pt", "Pt", "Pt", "Pt", "Pt", "Pt", "Pt", "Pt", "Pt", "Pt", "Pt", "Pt", "Pt", "Pt", "Pt", "Pt", "Pt", "Pt", "Pt", "Pt", "Pt", "Pt", "Pt", "Pt", "Pt", "Pt", "Pt", "Pt", "Pt", "Pt", "Pt", "Pt", "Pt", "Pt", "Pt", "Pt", "Pt", "Pt", "Pt", "Al", "Pt", "Pt", "Pt", "Pt", "Pt", "Pt", "Pt", "Pt", "Pt", "Pt", "Pt", "Pt", "Pt", "Pt", "Pt", "Pt", "Pt", "Pt", "Pt", "Pt", "Pt", "Pt", "Pt", "Pt", "Pt", "Pt", "Pt", "Pt", "Pt", "Pt", "Pt", "Pt", "Pt", "Pt", "Pt", "Pt", "Pt", "Pt", "Pt", "Pt", "Pt", "Pt", "Pt", "Pt", "Pt", "Pt", "Pt", "Pt"], "cell": [[8.357578, 0.0, 0.0], [0.0, 8.357578, 0.0], [0.0, -0.835758, 21.700238]], "positions": [[0.688177, 4.961902, 16.362905], [2.082405, 0.793184, 17.539819], [0.688177, 3.088227, 18.18084], [2.082307, 5.425075, 18.673456], [0.688177, -0.664979, 19.346324], [2.082066, 1.648162, 20.14799], [0.688177, 4.053628, 20.751925], [2.082239, 6.393278, 21.327139], [0.688177, 1.121652, 0.423827], [2.083363, 3.449422, 1.002113], [0.688177, 5.845982, 1.598787], [2.080242, 8.166472, 2.398158], [0.688177, 2.072973, 3.095245], [2.089355, 4.404906, 3.568553], [0.688177, 6.695651, 4.201945], [2.105605, 2.56279, 5.399929], [2.081304, 7.26646, 15.720491], [0.688177, 1.246986, 15.221625], [2.082762, 3.506764, 14.546603], [0.688177, 5.820631, 13.766894], [2.083458, -0.177125, 13.133345], [0.688177, 2.156902, 12.573225], [2.083439, 4.447555, 11.820116], [0.688177, 6.765767, 11.166125], [2.086253, 0.756531, 10.577277], [0.688177, 3.062813, 9.909353], [2.078397, 5.365352, 9.167956], [0.688177, 7.688749, 8.597443], [2.079631, 1.683919, 7.964853], [0.688177, 3.978394, 7.200458], [2.072348, 6.243546, 6.523288], [0.688177, 0.242835, 6.002316], [3.476871, 4.96397, 16.360835], [4.866966, 0.796506, 17.539621], [3.474356, 3.092189, 18.186783], [4.866966, 5.423618, 18.681391], [3.477088, -0.662346, 19.346165], [4.866966, 1.653834, 20.162625], [3.477775, 4.043608, 20.76937], [4.866966, 6.393251, 21.334083], [3.477858, 1.12695, 0.434946], [4.866966, 3.45256, 1.060896], [3.478231, 5.844018, 1.60318], [4.866966, 8.156735, 2.400463], [3.478682, 2.043981, 3.152776], [4.866966, 4.360401, 3.693927], [3.466822, 6.694482, 4.195349], [4.866966, 2.496317, 5.377492], [4.866966, 7.270838, 15.711839], [3.47334, 1.246611, 15.215217], [4.866966, 3.50762, 14.540531], [3.475371, 5.820375, 13.754216], [4.866966, -0.177411, 13.128017], [3.475975, 2.16248, 12.56024], [4.866966, 4.448828, 11.798783], [3.478726, 6.761882, 11.137725], [4.866966, 0.759847, 10.568462], [3.479648, 3.068909, 9.868877], [4.866966, 5.361258, 9.118273], [3.476426, 7.71328, 8.565783], [4.866966, 1.715645, 7.8907], [3.50689, 4.005413, 7.119735], [4.866966, 6.313808, 6.498678], [3.493509, 0.294741, 5.944068], [6.257062, 4.96397, 16.360835], [7.651528, 0.793184, 17.539819], [6.259577, 3.092189, 18.186783], [7.651626, 5.425075, 18.673456], [6.256844, -0.662346, 19.346165], [7.651867, 1.648162, 20.14799], [6.256158, 4.043608, 20.76937], [7.651694, 6.393278, 21.327139], [6.256075, 1.12695, 0.434946], [7.65057, 3.449422, 1.002113], [6.255702, 5.844018, 1.60318], [7.653691, 8.166472, 2.398158], [6.255251, 2.043981, 3.152776], [7.644578, 4.404906, 3.568553], [6.267111, 6.694482, 4.195349], [7.628328, 2.56279, 5.399929], [7.652629, 7.26646, 15.720491], [6.260593, 1.246611, 15.215217], [7.651171, 3.506764, 14.546603], [6.258562, 5.820375, 13.754216], [7.650475, -0.177125, 13.133345], [6.257958, 2.16248, 12.56024], [7.650494, 4.447555, 11.820116], [6.255207, 6.761882, 11.137725], [7.64768, 0.756531, 10.577277], [6.254285, 3.068909, 9.868877], [7.655536, 5.365352, 9.167956], [6.257507, 7.71328, 8.565783], [7.654302, 1.683919, 7.964853], [6.227043, 4.005413, 7.119735], [7.661585, 6.243546, 6.523288], [6.240424, 0.294741, 5.944068]]}, "relaxed_by_dft_angstrom": {"symbols": ["Pt", "Pt", "Pt", "Pt", "Pt", "Pt", "Pt", "Pt", "Pt", "Pt", "Pt", "Pt", "Pt", "Pt", "Pt", "Pt", "Pt", "Pt", "Pt", "Pt", "Pt", "Pt", "Pt", "Pt", "Pt", "Pt", "Pt", "Pt", "Pt", "Pt", "Pt", "Pt", "Pt", "Pt", "Pt", "Pt", "Pt", "Pt", "Pt", "Pt", "Pt", "Pt", "Pt", "Pt", "Pt", "Pt", "Pt", "Al", "Pt", "Pt", "Pt", "Pt", "Pt", "Pt", "Pt", "Pt", "Pt", "Pt", "Pt", "Pt", "Pt", "Pt", "Pt", "Pt", "Pt", "Pt", "Pt", "Pt", "Pt", "Pt", "Pt", "Pt", "Pt", "Pt", "Pt", "Pt", "Pt", "Pt", "Pt", "Pt", "Pt", "Pt", "Pt", "Pt", "Pt", "Pt", "Pt", "Pt", "Pt", "Pt", "Pt", "Pt", "Pt", "Pt", "Pt", "Pt"], "cell": [[8.357578, 0.0, 0.0], [0.0, 8.357578, 0.0], [0.0, -0.835758, 21.700238]], "positions": [[0.688177, 4.963971, 16.365145], [2.08363, 0.80428, 17.535833], [0.688177, 3.094044, 18.182753], [2.082941, 5.433786, 18.675604], [0.688177, -0.655916, 19.341406], [2.082542, 1.652381, 20.147786], [0.688177, 4.05165, 20.748842], [2.078475, 6.393757, 21.326495], [0.688177, 1.122817, 0.420146], [2.087504, 3.451141, 1.004437], [0.688177, 5.837431, 1.599484], [2.081077, 8.156703, 2.393542], [0.688177, 2.062967, 3.080475], [2.090892, 4.397546, 3.568334], [0.688177, 6.687516, 4.201876], [2.100594, 2.540481, 5.394248], [2.07903, 7.266824, 15.726497], [0.688177, 1.248166, 15.217563], [2.08275, 3.509975, 14.544891], [0.688177, 5.824603, 13.767124], [2.082707, -0.171429, 13.137377], [0.688177, 2.162808, 12.568927], [2.083824, 4.453732, 11.817744], [0.688177, 6.775824, 11.1689], [2.086298, 0.761055, 10.572696], [0.688177, 3.067302, 9.907578], [2.078522, 5.366642, 9.164701], [0.688177, 7.688458, 8.595622], [2.080315, 1.683247, 7.964126], [0.688177, 3.966174, 7.201775], [2.070842, 6.233233, 6.524303], [0.688177, 0.231549, 6.004782], [3.476562, 4.965599, 16.363302], [4.866966, 0.808314, 17.538235], [3.474583, 3.098033, 18.191643], [4.866966, 5.433402, 18.683441], [3.475826, -0.656697, 19.346598], [4.866966, 1.655319, 20.165121], [3.478807, 4.046794, 20.770276], [4.866966, 6.396971, 21.336091], [3.477712, 1.127999, 0.434495], [4.866966, 3.450025, 1.069644], [3.482442, 5.840404, 1.605157], [4.866966, 8.152783, 2.403387], [3.479364, 2.033616, 3.155585], [4.866966, 4.355929, 3.714986], [3.464037, 6.687244, 4.200162], [4.866966, 2.475288, 5.374075], [4.866966, 7.270387, 15.719703], [3.473831, 1.245136, 15.211065], [4.866966, 3.508264, 14.539685], [3.475868, 5.823702, 13.756841], [4.866966, -0.176505, 13.131727], [3.475797, 2.164046, 12.55667], [4.866966, 4.453177, 11.80062], [3.477691, 6.766986, 11.139602], [4.866966, 0.762486, 10.565204], [3.47985, 3.076495, 9.867038], [4.866966, 5.361799, 9.117241], [3.477196, 7.711412, 8.565291], [4.866966, 1.722609, 7.892208], [3.508559, 4.001394, 7.103064], [4.866966, 6.310866, 6.502568], [3.493696, 0.291959, 5.950293], [6.25737, 4.965599, 16.363302], [7.650303, 0.80428, 17.535833], [6.259349, 3.098033, 18.191643], [7.650991, 5.433786, 18.675604], [6.258106, -0.656697, 19.346598], [7.65139, 1.652381, 20.147786], [6.255126, 4.046794, 20.770276], [7.655457, 6.393757, 21.326495], [6.25622, 1.127999, 0.434495], [7.646429, 3.451141, 1.004437], [6.251491, 5.840404, 1.605157], [7.652855, 8.156703, 2.393542], [6.254568, 2.033616, 3.155585], [7.64304, 4.397546, 3.568334], [6.269896, 6.687244, 4.200162], [7.633338, 2.540481, 5.394248], [7.654903, 7.266824, 15.726497], [6.260101, 1.245136, 15.211065], [7.651182, 3.509975, 14.544891], [6.258065, 5.823702, 13.756841], [7.651226, -0.171429, 13.137377], [6.258135, 2.164046, 12.55667], [7.650109, 4.453732, 11.817744], [6.256242, 6.766986, 11.139602], [7.647635, 0.761055, 10.572696], [6.254083, 3.076495, 9.867038], [7.65541, 5.366642, 9.164701], [6.256737, 7.711412, 8.565291], [7.653617, 1.683247, 7.964126], [6.225374, 4.001394, 7.103064], [7.663091, 6.233233, 6.524303], [6.240237, 0.291959, 5.950293]]}}, {"cell": "clean Σ5(100) twist boundary", "k_mesh": [4, 4, 2], "energy_eV": -1253672.4821451278, "stress_GPa": [[2.4129, -0.0, 0.0], [-0.0, 2.4129, -0.0], [0.0, -0.0, -0.9947]], "total_site_moment_bohr_magnetons": 0.0, "start_made_by": "relaxation in the learned potential PET-OMat", "start_angstrom": {"symbols": ["Pt", "Pt", "Pt", "Pt", "Pt", "Pt", "Pt", "Pt", "Pt", "Pt", "Pt", "Pt", "Pt", "Pt", "Pt", "Pt", "Pt", "Pt", "Pt", "Pt", "Pt", "Pt", "Pt", "Pt", "Pt", "Pt", "Pt", "Pt", "Pt", "Pt", "Pt", "Pt", "Pt", "Pt", "Pt", "Pt", "Pt", "Pt", "Pt", "Pt", "Pt", "Pt", "Pt", "Pt", "Pt", "Pt", "Pt", "Pt", "Pt", "Pt", "Pt", "Pt", "Pt", "Pt", "Pt", "Pt", "Pt", "Pt", "Pt", "Pt", "Pt", "Pt", "Pt", "Pt", "Pt", "Pt", "Pt", "Pt", "Pt", "Pt", "Pt", "Pt", "Pt", "Pt", "Pt", "Pt", "Pt", "Pt", "Pt", "Pt", "Pt", "Pt", "Pt", "Pt", "Pt", "Pt", "Pt", "Pt", "Pt", "Pt", "Pt", "Pt", "Pt", "Pt", "Pt", "Pt", "Pt", "Pt", "Pt", "Pt"], "cell": [[8.357578, -2.785859, 0.0], [2.785859, 8.357578, 0.0], [0.0, 0.0, 20.254744]], "positions": [[8.416863, 2.806473, 16.38125], [2.733292, 2.79215, 16.38125], [2.79638, 5.529245, 16.38125], [5.575078, 2.799312, 16.063227], [8.353775, 0.069378, 16.38125], [9.761777, 4.234107, 18.28281], [4.224013, 4.184331, 18.28281], [6.926142, 1.414292, 18.28281], [1.388378, 1.364517, 18.28281], [1.396289, 4.192241, 18.35527], [8.360937, -2.772407, 0.010568], [8.36079, -0.001973, 0.010568], [8.345511, 2.799459, 0.010568], [2.804644, 2.799164, 0.010568], [2.789365, 5.600597, 0.010568], [1.388378, 1.364517, 1.993071], [9.753866, 1.406382, 1.92061], [9.761777, 4.234107, 1.993071], [4.224013, 4.184331, 1.993071], [6.926142, 1.414292, 1.993071], [2.733292, 2.79215, 3.894631], [2.79638, 5.529245, 3.894631], [8.360937, -2.772407, 4.212654], [8.353775, 0.069378, 3.894631], [8.416863, 2.806473, 3.894631], [3.107089, 6.461373, 14.022003], [8.043066, -0.862749, 14.022003], [7.484735, 3.117183, 14.022003], [9.753866, 1.406382, 14.340026], [3.66542, 2.481441, 14.022003], [7.842003, 1.109005, 12.120443], [1.693665, 2.280378, 12.120443], [9.45649, 3.318245, 12.120443], [3.308152, 4.489618, 12.120443], [8.360937, -2.772407, 12.047982], [9.753866, 1.406382, 10.13794], [3.612547, 2.529863, 10.13794], [3.058666, 6.4085, 10.13794], [8.091489, -0.809877, 10.13794], [7.537608, 3.06876, 10.13794], [3.308152, 4.489618, 8.155438], [5.575078, 2.799312, 8.227898], [7.842003, 1.109005, 8.155438], [1.693665, 2.280378, 8.155438], [9.45649, 3.318245, 8.155438], [8.043066, -0.862749, 6.253878], [7.484735, 3.117183, 6.253878], [9.753866, 1.406382, 5.935855], [3.66542, 2.481441, 6.253878], [3.107089, 6.461373, 6.253878], [2.845144, 0.020614, 16.38125], [8.305011, 5.578009, 16.38125], [5.582239, -0.042474, 16.38125], [8.360937, -2.772407, 16.063227], [5.567916, 5.641097, 16.38125], [4.190058, 1.448247, 18.28281], [7.009873, -1.387388, 18.28281], [4.140283, 6.986011, 18.28281], [6.960097, 4.150376, 18.28281], [4.182148, -1.379477, 18.35527], [5.575078, 2.799312, 0.010568], [5.57493, 5.569745, 0.010568], [2.773793, 0.0136, 0.010568], [8.376362, 5.585024, 0.010568], [5.575225, 0.028878, 0.010568], [6.960097, 4.150376, 1.993071], [4.182148, -1.379477, 1.92061], [4.190058, 1.448247, 1.993071], [7.009873, -1.387388, 1.993071], [4.140283, 6.986011, 1.993071], [8.305011, 5.578009, 3.894631], [5.582239, -0.042474, 3.894631], [5.575078, 2.799312, 4.212654], [5.567916, 5.641097, 3.894631], [2.845144, 0.020614, 3.894631], [5.892948, 0.889654, 14.022003], [5.257207, 4.708969, 14.022003], [1.913017, 0.331323, 14.022003], [4.182148, -1.379477, 14.340026], [9.237138, 5.2673, 14.022003], [5.056144, 6.680724, 12.120443], [7.265384, 5.066238, 12.120443], [3.884771, 0.532386, 12.120443], [6.094011, -1.0821, 12.120443], [5.575078, 2.799312, 12.047982], [4.182148, -1.379477, 10.13794], [9.184266, 5.315723, 10.13794], [5.844526, 0.836781, 10.13794], [5.305629, 4.761842, 10.13794], [1.965889, 0.282901, 10.13794], [6.094011, -1.0821, 8.155438], [8.360937, -2.772407, 8.227898], [5.056144, 6.680724, 8.155438], [7.265384, 5.066238, 8.155438], [3.884771, 0.532386, 8.155438], [5.257207, 4.708969, 6.253878], [1.913017, 0.331323, 6.253878], [4.182148, -1.379477, 5.935855], [9.237138, 5.2673, 6.253878], [5.892948, 0.889654, 6.253878]]}, "relaxed_by_dft_angstrom": {"symbols": ["Pt", "Pt", "Pt", "Pt", "Pt", "Pt", "Pt", "Pt", "Pt", "Pt", "Pt", "Pt", "Pt", "Pt", "Pt", "Pt", "Pt", "Pt", "Pt", "Pt", "Pt", "Pt", "Pt", "Pt", "Pt", "Pt", "Pt", "Pt", "Pt", "Pt", "Pt", "Pt", "Pt", "Pt", "Pt", "Pt", "Pt", "Pt", "Pt", "Pt", "Pt", "Pt", "Pt", "Pt", "Pt", "Pt", "Pt", "Pt", "Pt", "Pt", "Pt", "Pt", "Pt", "Pt", "Pt", "Pt", "Pt", "Pt", "Pt", "Pt", "Pt", "Pt", "Pt", "Pt", "Pt", "Pt", "Pt", "Pt", "Pt", "Pt", "Pt", "Pt", "Pt", "Pt", "Pt", "Pt", "Pt", "Pt", "Pt", "Pt", "Pt", "Pt", "Pt", "Pt", "Pt", "Pt", "Pt", "Pt", "Pt", "Pt", "Pt", "Pt", "Pt", "Pt", "Pt", "Pt", "Pt", "Pt", "Pt", "Pt"], "cell": [[8.357578, -2.785859, 0.0], [2.785859, 8.357578, 0.0], [0.0, 0.0, 20.254744]], "positions": [[8.420555, 2.809846, 16.383291], [2.7296, 2.788777, 16.383291], [2.799753, 5.525553, 16.383291], [5.575078, 2.799312, 16.02925], [8.350402, 0.07307, 16.383291], [9.752574, 4.247241, 18.284519], [4.237148, 4.193533, 18.284519], [6.913007, 1.40509, 18.284519], [1.397581, 1.351382, 18.284519], [1.396289, 4.192241, 18.360767], [8.360937, -2.772407, 0.010568], [8.372102, -0.00792, 0.010568], [8.339564, 2.788147, 0.010568], [2.810591, 2.810477, 0.010568], [2.778053, 5.606543, 0.010568], [1.397581, 1.351382, 1.991362], [9.753867, 1.406382, 1.915114], [9.752574, 4.247241, 1.991362], [4.237148, 4.193533, 1.991362], [6.913007, 1.40509, 1.991362], [2.7296, 2.788777, 3.892589], [2.799753, 5.525553, 3.892589], [8.360937, -2.772407, 4.246631], [8.350402, 0.07307, 3.892589], [8.420555, 2.809846, 3.892589], [3.112002, 6.462302, 14.019961], [8.038153, -0.863679, 14.019961], [7.483805, 3.122096, 14.019961], [9.753867, 1.406382, 14.374003], [3.66635, 2.476527, 14.019961], [7.84699, 1.093762, 12.118734], [1.708908, 2.285364, 12.118734], [9.441247, 3.313259, 12.118734], [3.303165, 4.504861, 12.118734], [8.360937, -2.772407, 12.042486], [9.753867, 1.406382, 10.13794], [3.614577, 2.542481, 10.13794], [3.046048, 6.41053, 10.13794], [8.104107, -0.811906, 10.13794], [7.535578, 3.056142, 10.13794], [3.303165, 4.504861, 8.157147], [5.575078, 2.799312, 8.233395], [7.84699, 1.093762, 8.157147], [1.708908, 2.285364, 8.157147], [9.441247, 3.313259, 8.157147], [8.038153, -0.863679, 6.255919], [7.483805, 3.122096, 6.255919], [9.753867, 1.406382, 5.901878], [3.66635, 2.476527, 6.255919], [3.112002, 6.462302, 6.255919], [2.848836, 0.023987, 16.383291], [8.301319, 5.574636, 16.383291], [5.585612, -0.046166, 16.383291], [8.360937, -2.772407, 16.02925], [5.564543, 5.644789, 16.383291], [4.180856, 1.461382, 18.284519], [7.023007, -1.378185, 18.284519], [4.127148, 6.976808, 18.284519], [6.969299, 4.137241, 18.284519], [4.182148, -1.379477, 18.360767], [5.575078, 2.799312, 0.010568], [5.586243, 5.563799, 0.010568], [2.767846, 0.002287, 0.010568], [8.382309, 5.596336, 0.010568], [5.563913, 0.034825, 0.010568], [6.969299, 4.137241, 1.991362], [4.182148, -1.379477, 1.915114], [4.180856, 1.461382, 1.991362], [7.023007, -1.378185, 1.991362], [4.127148, 6.976808, 1.991362], [8.301319, 5.574636, 3.892589], [5.585612, -0.046166, 3.892589], [5.575078, 2.799312, 4.246631], [5.564543, 5.644789, 3.892589], [2.848836, 0.023987, 3.892589], [5.897862, 0.890584, 14.019961], [5.252293, 4.70804, 14.019961], [1.912087, 0.336237, 14.019961], [4.182148, -1.379477, 14.374003], [9.238068, 5.262387, 14.019961], [5.06113, 6.665481, 12.118734], [7.280627, 5.071224, 12.118734], [3.869528, 0.5274, 12.118734], [6.089025, -1.066858, 12.118734], [5.575078, 2.799312, 12.042486], [4.182148, -1.379477, 10.13794], [9.186296, 5.328341, 10.13794], [5.831908, 0.838811, 10.13794], [5.318247, 4.759812, 10.13794], [1.963859, 0.270283, 10.13794], [6.089025, -1.066858, 8.157147], [8.360937, -2.772407, 8.233395], [5.06113, 6.665481, 8.157147], [7.280627, 5.071224, 8.157147], [3.869528, 0.5274, 8.157147], [5.252293, 4.70804, 6.255919], [1.912087, 0.336237, 6.255919], [4.182148, -1.379477, 5.901878], [9.238068, 5.262387, 6.255919], [5.897862, 0.890584, 6.255919]]}}, {"cell": "Σ5(100) twist boundary with one Al", "site": "in place of one Pt, 0.0 Å from site 4, 12 neighbours at 2.71–2.73 Å and the next at 3.96", "energy_from_the_grain_eV": -0.123, "k_mesh": [4, 4, 2], "energy_eV": -1241679.1812151307, "stress_GPa": [[2.7405, -0.0, -0.0], [-0.0, 2.7405, 0.0], [-0.0, 0.0, -0.7188]], "total_site_moment_bohr_magnetons": 0.0, "start_made_by": "relaxation in the learned potential PET-OMat", "start_angstrom": {"symbols": ["Pt", "Pt", "Pt", "Pt", "Pt", "Pt", "Pt", "Pt", "Pt", "Pt", "Al", "Pt", "Pt", "Pt", "Pt", "Pt", "Pt", "Pt", "Pt", "Pt", "Pt", "Pt", "Pt", "Pt", "Pt", "Pt", "Pt", "Pt", "Pt", "Pt", "Pt", "Pt", "Pt", "Pt", "Pt", "Pt", "Pt", "Pt", "Pt", "Pt", "Pt", "Pt", "Pt", "Pt", "Pt", "Pt", "Pt", "Pt", "Pt", "Pt", "Pt", "Pt", "Pt", "Pt", "Pt", "Pt", "Pt", "Pt", "Pt", "Pt", "Pt", "Pt", "Pt", "Pt", "Pt", "Pt", "Pt", "Pt", "Pt", "Pt", "Pt", "Pt", "Pt", "Pt", "Pt", "Pt", "Pt", "Pt", "Pt", "Pt", "Pt", "Pt", "Pt", "Pt", "Pt", "Pt", "Pt", "Pt", "Pt", "Pt", "Pt", "Pt", "Pt", "Pt", "Pt", "Pt", "Pt", "Pt", "Pt", "Pt"], "cell": [[8.357578, -2.785859, 0.0], [2.785859, 8.357578, 0.0], [0.0, 0.0, 20.254744]], "positions": [[8.408411, 2.791296, 16.391034], [2.743178, 2.814264, 16.391034], [2.799871, 5.552279, 16.409647], [5.575795, 2.80278, 16.029693], [8.351718, 0.053282, 16.409647], [9.769653, 4.270917, 18.319912], [4.236718, 4.212008, 18.295157], [6.914871, 1.393552, 18.295157], [1.381937, 1.334642, 18.319912], [1.397006, 4.19571, 18.38267], [8.361654, -2.768938, 0.015311], [8.389726, -0.052974, 0.015311], [8.329615, 2.79797, 0.015311], [2.821974, 2.807591, 0.015311], [2.761863, 5.658534, 0.015311], [1.381937, 1.334642, 1.965453], [9.754584, 1.409851, 1.902696], [9.769653, 4.270917, 1.965453], [4.236718, 4.212008, 1.990209], [6.914871, 1.393552, 1.990209], [2.743178, 2.814264, 3.894332], [2.799871, 5.552279, 3.875718], [8.361654, -2.768938, 4.247627], [8.351718, 0.053282, 3.875718], [8.408411, 2.791296, 3.894332], [3.107713, 6.461049, 14.029561], [8.043877, -0.85549, 14.029561], [7.485242, 3.129872, 14.023704], [9.754584, 1.409851, 14.393144], [3.666347, 2.475688, 14.023704], [7.849038, 1.096702, 12.123614], [1.70962, 2.287648, 12.126807], [9.441969, 3.317911, 12.126807], [3.302551, 4.508859, 12.123614], [8.361654, -2.768938, 12.05164], [9.754584, 1.409851, 10.142683], [3.613417, 2.546039, 10.142683], [3.044351, 6.415308, 10.142683], [8.107238, -0.809746, 10.142683], [7.538172, 3.059522, 10.142683], [3.302551, 4.508859, 8.161751], [5.575795, 2.80278, 8.2396], [7.849038, 1.096702, 8.161751], [1.70962, 2.287648, 8.158559], [9.441969, 3.317911, 8.158559], [8.043877, -0.85549, 6.255804], [7.485242, 3.129872, 6.261661], [9.754584, 1.409851, 5.892221], [3.666347, 2.475688, 6.261661], [3.107713, 6.461049, 6.255804], [2.826296, 0.026857, 16.409647], [8.325293, 5.578703, 16.409647], [5.564311, -0.029836, 16.391034], [8.361654, -2.768938, 16.037738], [5.587279, 5.635396, 16.391034], [4.166567, 1.463704, 18.295157], [7.043933, -1.391078, 18.319912], [4.107656, 6.996637, 18.319912], [6.985022, 4.141857, 18.295157], [4.182865, -1.376009, 18.38267], [5.575795, 2.80278, 0.015311], [5.580605, 5.556602, 0.015311], [2.720041, -0.011151, 0.015311], [8.431549, 5.616711, 0.015311], [5.570985, 0.048959, 0.015311], [6.985022, 4.141857, 1.990209], [4.182865, -1.376009, 1.902696], [4.166567, 1.463704, 1.990209], [7.043933, -1.391078, 1.965453], [4.107656, 6.996637, 1.965453], [8.325293, 5.578703, 3.875718], [5.564311, -0.029836, 3.894332], [5.575795, 2.80278, 4.255672], [5.587279, 5.635396, 3.894332], [2.826296, 0.026857, 3.875718], [5.902887, 0.893332, 14.023704], [5.248702, 4.712229, 14.023704], [1.917526, 0.334699, 14.029561], [4.182865, -1.376009, 14.393144], [9.234063, 5.270862, 14.029561], [5.060663, 6.668954, 12.126807], [7.281873, 5.076023, 12.123614], [3.869716, 0.529538, 12.123614], [6.090927, -1.063394, 12.126807], [5.575795, 2.80278, 12.045765], [4.182865, -1.376009, 10.142683], [9.188322, 5.334223, 10.142683], [5.832536, 0.840402, 10.142683], [5.319053, 4.765158, 10.142683], [1.963267, 0.271338, 10.142683], [6.090927, -1.063394, 8.158559], [8.361654, -2.768938, 8.233726], [5.060663, 6.668954, 8.158559], [7.281873, 5.076023, 8.161751], [3.869716, 0.529538, 8.161751], [5.248702, 4.712229, 6.261661], [1.917526, 0.334699, 6.255804], [4.182865, -1.376009, 5.892221], [9.234063, 5.270862, 6.255804], [5.902887, 0.893332, 6.261661]]}, "relaxed_by_dft_angstrom": {"symbols": ["Pt", "Pt", "Pt", "Pt", "Pt", "Pt", "Pt", "Pt", "Pt", "Pt", "Al", "Pt", "Pt", "Pt", "Pt", "Pt", "Pt", "Pt", "Pt", "Pt", "Pt", "Pt", "Pt", "Pt", "Pt", "Pt", "Pt", "Pt", "Pt", "Pt", "Pt", "Pt", "Pt", "Pt", "Pt", "Pt", "Pt", "Pt", "Pt", "Pt", "Pt", "Pt", "Pt", "Pt", "Pt", "Pt", "Pt", "Pt", "Pt", "Pt", "Pt", "Pt", "Pt", "Pt", "Pt", "Pt", "Pt", "Pt", "Pt", "Pt", "Pt", "Pt", "Pt", "Pt", "Pt", "Pt", "Pt", "Pt", "Pt", "Pt", "Pt", "Pt", "Pt", "Pt", "Pt", "Pt", "Pt", "Pt", "Pt", "Pt", "Pt", "Pt", "Pt", "Pt", "Pt", "Pt", "Pt", "Pt", "Pt", "Pt", "Pt", "Pt", "Pt", "Pt", "Pt", "Pt", "Pt", "Pt", "Pt", "Pt"], "cell": [[8.357578, -2.785859, 0.0], [2.785859, 8.357578, 0.0], [0.0, 0.0, 20.254744]], "positions": [[8.396369, 2.78967, 16.396207], [2.75522, 2.81589, 16.396207], [2.796344, 5.552623, 16.409353], [5.575795, 2.80278, 16.029156], [8.355245, 0.052937, 16.409353], [9.769853, 4.27073, 18.318234], [4.230248, 4.209261, 18.300543], [6.921342, 1.3963, 18.300543], [1.381736, 1.33483, 18.318234], [1.397006, 4.19571, 18.385344], [8.361654, -2.768938, 0.015311], [8.401048, -0.061975, 0.015311], [8.326427, 2.802966, 0.015311], [2.825162, 2.802594, 0.015311], [2.750541, 5.667535, 0.015311], [1.381736, 1.33483, 1.967131], [9.754584, 1.409851, 1.900022], [9.769853, 4.27073, 1.967131], [4.230248, 4.209261, 1.984823], [6.921342, 1.3963, 1.984823], [2.75522, 2.81589, 3.889158], [2.796344, 5.552623, 3.876012], [8.361654, -2.768938, 4.249405], [8.355245, 0.052937, 3.876012], [8.396369, 2.78967, 3.889158], [3.101782, 6.458762, 14.028356], [8.049807, -0.853201, 14.028356], [7.488662, 3.132102, 14.023621], [9.754584, 1.409851, 14.395527], [3.662928, 2.473458, 14.023621], [7.850309, 1.099016, 12.123808], [1.708995, 2.285642, 12.126177], [9.442595, 3.319918, 12.126177], [3.30128, 4.506544, 12.123808], [8.361654, -2.768938, 12.048759], [9.754584, 1.409851, 10.142683], [3.614109, 2.546292, 10.142683], [3.044677, 6.413793, 10.142683], [8.106912, -0.808232, 10.142683], [7.537481, 3.059268, 10.142683], [3.30128, 4.506544, 8.161557], [5.575795, 2.80278, 8.236952], [7.850309, 1.099016, 8.161557], [1.708995, 2.285642, 8.159188], [9.442595, 3.319918, 8.159188], [8.049807, -0.853201, 6.25701], [7.488662, 3.132102, 6.261745], [9.754584, 1.409851, 5.889839], [3.662928, 2.473458, 6.261745], [3.101782, 6.458762, 6.25701], [2.825952, 0.02333, 16.409353], [8.325638, 5.582231, 16.409353], [5.562685, -0.017794, 16.396207], [8.361654, -2.768938, 16.03596], [5.588905, 5.623355, 16.396207], [4.169314, 1.457233, 18.300543], [7.043745, -1.391278, 18.318234], [4.107845, 6.996839, 18.318234], [6.982275, 4.148327, 18.300543], [4.182865, -1.376009, 18.385344], [5.575795, 2.80278, 0.015311], [5.575608, 5.553413, 0.015311], [2.71104, -0.022474, 0.015311], [8.440549, 5.628034, 0.015311], [5.575981, 0.052148, 0.015311], [6.982275, 4.148327, 1.984823], [4.182865, -1.376009, 1.900022], [4.169314, 1.457233, 1.984823], [7.043745, -1.391278, 1.967131], [4.107845, 6.996839, 1.967131], [8.325638, 5.582231, 3.876012], [5.562685, -0.017794, 3.889158], [5.575795, 2.80278, 4.25621], [5.588905, 5.623355, 3.889158], [2.825952, 0.02333, 3.876012], [5.905117, 0.889913, 14.023621], [5.246472, 4.715647, 14.023621], [1.919813, 0.328768, 14.028356], [4.182865, -1.376009, 14.395527], [9.231776, 5.276793, 14.028356], [5.058656, 6.66958, 12.126177], [7.279558, 5.077295, 12.123808], [3.872031, 0.528265, 12.123808], [6.092933, -1.06402, 12.126177], [5.575795, 2.80278, 12.048413], [4.182865, -1.376009, 10.142683], [9.186807, 5.333897, 10.142683], [5.832283, 0.841094, 10.142683], [5.319307, 4.764466, 10.142683], [1.964782, 0.271663, 10.142683], [6.092933, -1.06402, 8.159188], [8.361654, -2.768938, 8.236606], [5.058656, 6.66958, 8.159188], [7.279558, 5.077295, 8.161557], [3.872031, 0.528265, 8.161557], [5.246472, 4.715647, 6.261745], [1.919813, 0.328768, 6.25701], [4.182865, -1.376009, 5.889839], [9.231776, 5.276793, 6.25701], [5.905117, 0.889913, 6.261745]]}}, {"cell": "Σ5(100) twist boundary with one Al", "site": "in place of one Pt, 0.1 Å from site 3, with like sites only 2.73 Å apart, 12 neighbours at 2.64–2.94 Å and the next at 3.90", "energy_from_the_grain_eV": -0.041, "k_mesh": [4, 4, 2], "energy_eV": -1241679.0983583208, "stress_GPa": [[2.7767, 0.0163, -0.135], [0.0163, 2.7621, 0.0184], [-0.135, 0.0184, -0.5945]], "total_site_moment_bohr_magnetons": 0.0, "start_made_by": "relaxation in the learned potential PET-OMat", "start_angstrom": {"symbols": ["Pt", "Pt", "Pt", "Pt", "Pt", "Pt", "Pt", "Pt", "Pt", "Pt", "Pt", "Pt", "Pt", "Pt", "Pt", "Pt", "Pt", "Pt", "Pt", "Pt", "Pt", "Pt", "Pt", "Pt", "Pt", "Pt", "Pt", "Pt", "Pt", "Pt", "Pt", "Pt", "Pt", "Pt", "Pt", "Pt", "Pt", "Pt", "Pt", "Pt", "Pt", "Pt", "Pt", "Pt", "Pt", "Pt", "Pt", "Pt", "Pt", "Pt", "Pt", "Pt", "Pt", "Pt", "Pt", "Pt", "Pt", "Pt", "Pt", "Pt", "Pt", "Pt", "Pt", "Pt", "Pt", "Pt", "Pt", "Pt", "Al", "Pt", "Pt", "Pt", "Pt", "Pt", "Pt", "Pt", "Pt", "Pt", "Pt", "Pt", "Pt", "Pt", "Pt", "Pt", "Pt", "Pt", "Pt", "Pt", "Pt", "Pt", "Pt", "Pt", "Pt", "Pt", "Pt", "Pt", "Pt", "Pt", "Pt", "Pt"], "cell": [[8.357578, -2.785859, 0.0], [2.785859, 8.357578, 0.0], [0.0, 0.0, 20.254744]], "positions": [[8.401046, 2.813456, 16.399182], [2.710848, 2.79927, 16.384083], [2.778822, 5.540374, 16.38863], [5.560519, 2.800754, 16.034091], [8.335034, 0.084961, 16.391344], [9.731454, 4.261174, 18.30541], [4.21422, 4.196939, 18.294129], [6.896551, 1.395209, 18.310864], [1.369546, 1.360669, 18.306729], [1.387456, 4.211446, 18.370794], [8.314607, -2.748885, 0.038575], [8.327141, -0.024852, 0.047535], [8.321159, 2.799423, 0.031336], [2.769518, 2.810491, 0.026477], [2.751573, 5.626201, 0.027454], [1.286033, 1.33891, 2.006417], [9.736863, 1.406178, 1.920057], [9.733068, 4.327672, 2.011465], [4.215091, 4.193867, 1.998189], [6.900591, 1.376142, 1.981752], [2.677835, 2.781999, 3.892493], [2.77934, 5.530913, 3.889956], [8.346244, -2.765726, 4.244228], [8.293161, 0.044086, 3.860748], [8.414482, 2.798026, 3.87507], [3.133361, 6.466685, 14.029101], [8.054904, -0.862593, 14.025619], [7.497698, 3.126452, 14.023467], [9.758909, 1.411393, 14.383487], [3.680304, 2.47939, 14.027577], [7.866193, 1.09491, 12.122613], [1.730333, 2.286208, 12.123185], [9.462597, 3.314166, 12.126087], [3.323225, 4.507208, 12.124358], [8.378633, -2.771881, 12.047832], [9.779705, 1.406044, 10.142501], [3.641486, 2.542181, 10.14044], [3.069487, 6.412759, 10.142667], [8.127701, -0.811096, 10.140813], [7.560101, 3.056356, 10.139392], [3.336827, 4.502157, 8.163144], [5.600755, 2.79638, 8.227099], [7.876719, 1.094839, 8.159271], [1.742618, 2.284371, 8.157542], [9.469086, 3.315042, 8.159321], [8.080317, -0.8524, 6.255832], [7.511012, 3.126219, 6.251077], [9.784628, 1.421096, 5.92226], [3.693346, 2.478581, 6.23572], [3.136991, 6.456153, 6.260002], [2.832306, 0.029486, 16.401259], [8.285535, 5.57531, 16.388759], [5.564907, -0.035424, 16.39258], [8.358114, -2.767585, 16.038391], [5.545192, 5.651338, 16.386779], [4.151325, 1.471532, 18.294299], [7.005617, -1.374597, 18.279935], [4.11915, 6.975485, 18.296719], [6.939343, 4.129937, 18.28724], [4.176062, -1.37238, 18.37876], [5.552195, 2.793245, 0.022294], [5.578257, 5.567989, 0.018872], [2.742198, 0.012326, 0.035739], [8.375007, 5.62111, 0.036812], [5.566737, 0.017273, 0.047354], [6.949557, 4.151322, 2.000708], [4.195969, -1.369095, 1.918487], [4.153049, 1.477674, 1.995184], [6.963173, -1.391225, 2.030042], [4.105821, 6.967882, 1.988111], [8.303394, 5.596697, 3.890143], [5.553796, -0.038292, 3.859011], [5.581505, 2.795011, 4.236563], [5.5495, 5.659895, 3.889345], [2.815751, 0.028012, 3.86828], [5.914362, 0.890455, 14.027525], [5.272823, 4.709998, 14.021297], [1.929839, 0.33995, 14.024206], [4.190456, -1.377648, 14.379502], [9.25132, 5.266595, 14.029809], [5.081839, 6.668375, 12.12027], [7.302214, 5.072502, 12.118174], [3.891195, 0.529558, 12.121388], [6.108329, -1.064937, 12.1231], [5.594087, 2.799786, 12.04581], [4.2078, -1.376345, 10.136357], [9.209789, 5.330125, 10.138569], [5.857063, 0.839771, 10.137742], [5.34365, 4.760923, 10.138436], [1.988877, 0.272327, 10.139087], [6.115529, -1.061904, 8.150315], [8.385384, -2.76884, 8.234438], [5.087797, 6.66929, 8.158719], [7.307655, 5.073127, 8.155034], [3.901018, 0.530245, 8.148009], [5.283032, 4.710675, 6.255095], [1.936309, 0.331623, 6.256426], [4.206709, -1.36985, 5.889027], [9.263678, 5.268908, 6.256531], [5.937115, 0.88974, 6.240591]]}, "relaxed_by_dft_angstrom": {"symbols": ["Pt", "Pt", "Pt", "Pt", "Pt", "Pt", "Pt", "Pt", "Pt", "Pt", "Pt", "Pt", "Pt", "Pt", "Pt", "Pt", "Pt", "Pt", "Pt", "Pt", "Pt", "Pt", "Pt", "Pt", "Pt", "Pt", "Pt", "Pt", "Pt", "Pt", "Pt", "Pt", "Pt", "Pt", "Pt", "Pt", "Pt", "Pt", "Pt", "Pt", "Pt", "Pt", "Pt", "Pt", "Pt", "Pt", "Pt", "Pt", "Pt", "Pt", "Pt", "Pt", "Pt", "Pt", "Pt", "Pt", "Pt", "Pt", "Pt", "Pt", "Pt", "Pt", "Pt", "Pt", "Pt", "Pt", "Pt", "Pt", "Al", "Pt", "Pt", "Pt", "Pt", "Pt", "Pt", "Pt", "Pt", "Pt", "Pt", "Pt", "Pt", "Pt", "Pt", "Pt", "Pt", "Pt", "Pt", "Pt", "Pt", "Pt", "Pt", "Pt", "Pt", "Pt", "Pt", "Pt", "Pt", "Pt", "Pt", "Pt"], "cell": [[8.357578, -2.785859, 0.0], [2.785859, 8.357578, 0.0], [0.0, 0.0, 20.254744]], "positions": [[8.405489, 2.81593, 16.395192], [2.71101, 2.79962, 16.383033], [2.784182, 5.543424, 16.384209], [5.562785, 2.799174, 16.036107], [8.334232, 0.084711, 16.391552], [9.737183, 4.257802, 18.302819], [4.21781, 4.193841, 18.289518], [6.907305, 1.395924, 18.311574], [1.36699, 1.366797, 18.307928], [1.394653, 4.214587, 18.367064], [8.312253, -2.74808, 0.042884], [8.329136, -0.023684, 0.049804], [8.331295, 2.7989, 0.032161], [2.774402, 2.808174, 0.026275], [2.758961, 5.623601, 0.024854], [1.278476, 1.340038, 2.014755], [9.749336, 1.402391, 1.923517], [9.744521, 4.315856, 2.018734], [4.219476, 4.190449, 1.996569], [6.919628, 1.367636, 1.978886], [2.696072, 2.782186, 3.892671], [2.789351, 5.531742, 3.889192], [8.345129, -2.766928, 4.244222], [8.306059, 0.041449, 3.864716], [8.414073, 2.792292, 3.870246], [3.12731, 6.470112, 14.026698], [8.053391, -0.858708, 14.025557], [7.49112, 3.123765, 14.024635], [9.752209, 1.415896, 14.377391], [3.674223, 2.482401, 14.025001], [7.861728, 1.095684, 12.122225], [1.725221, 2.285554, 12.12285], [9.458864, 3.315128, 12.126797], [3.321874, 4.506686, 12.124074], [8.373895, -2.77107, 12.048108], [9.77869, 1.407166, 10.14388], [3.638546, 2.538751, 10.139364], [3.066395, 6.413571, 10.14367], [8.122915, -0.809683, 10.141609], [7.556481, 3.055976, 10.138416], [3.333362, 4.501089, 8.166033], [5.598293, 2.794064, 8.22516], [7.875432, 1.101138, 8.160009], [1.735956, 2.283148, 8.159474], [9.467834, 3.319659, 8.159211], [8.083652, -0.847248, 6.259794], [7.511684, 3.127048, 6.246607], [9.787332, 1.422242, 5.923072], [3.690485, 2.477356, 6.241523], [3.123484, 6.457863, 6.258227], [2.827141, 0.028452, 16.403259], [8.290693, 5.578694, 16.390247], [5.564635, -0.031942, 16.396958], [8.35808, -2.7632, 16.041157], [5.551466, 5.647399, 16.384939], [4.15709, 1.470603, 18.295025], [7.000741, -1.378931, 18.283064], [4.122161, 6.976866, 18.297342], [6.942526, 4.133311, 18.288293], [4.175042, -1.36934, 18.377464], [5.560074, 2.791285, 0.023596], [5.580998, 5.566735, 0.01682], [2.741113, 0.017629, 0.035072], [8.376361, 5.616959, 0.043072], [5.574869, 0.0146, 0.04711], [6.955007, 4.154438, 1.997916], [4.190752, -1.362758, 1.917335], [4.163295, 1.477652, 1.994509], [6.954836, -1.402056, 2.041329], [4.117764, 6.96566, 1.986435], [8.310626, 5.599774, 3.889158], [5.557803, -0.038134, 3.853389], [5.589935, 2.792872, 4.228988], [5.557285, 5.646637, 3.891207], [2.819984, 0.024783, 3.867042], [5.908423, 0.888677, 14.029385], [5.269767, 4.711823, 14.01973], [1.926825, 0.340739, 14.026647], [4.185703, -1.375499, 14.382191], [9.24325, 5.270445, 14.027654], [5.078577, 6.672337, 12.121219], [7.294737, 5.071079, 12.116149], [3.889858, 0.529704, 12.122624], [6.10424, -1.067146, 12.123453], [5.591908, 2.798106, 12.045503], [4.202847, -1.374943, 10.135125], [9.203361, 5.329922, 10.138221], [5.854455, 0.837278, 10.136145], [5.338298, 4.760794, 10.137713], [1.984925, 0.273, 10.139548], [6.113513, -1.062701, 8.148815], [8.381787, -2.768559, 8.236041], [5.08048, 6.672642, 8.155318], [7.29718, 5.072262, 8.15574], [3.898351, 0.528212, 8.144836], [5.276457, 4.709118, 6.256615], [1.928574, 0.33325, 6.250348], [4.196376, -1.363868, 5.892014], [9.251806, 5.277747, 6.260193], [5.938312, 0.888866, 6.234721]]}}, {"cell": "Σ5(100) twist boundary with one Al", "site": "in place of one Pt, 0.1 Å from site 1, with like sites only 2.56 Å apart, 10 neighbours at 2.45–2.85 Å and the next at 3.63", "energy_from_the_grain_eV": 0.081, "k_mesh": [4, 4, 2], "energy_eV": -1241678.9756259345, "stress_GPa": [[2.7048, -0.0685, 0.0544], [-0.0685, 2.7019, -0.1159], [0.0544, -0.1159, -0.5407]], "total_site_moment_bohr_magnetons": 0.0, "start_made_by": "relaxation in the learned potential PET-OMat", "start_angstrom": {"symbols": ["Pt", "Pt", "Pt", "Pt", "Pt", "Pt", "Pt", "Pt", "Pt", "Pt", "Pt", "Pt", "Pt", "Pt", "Pt", "Pt", "Pt", "Pt", "Pt", "Pt", "Pt", "Pt", "Pt", "Pt", "Pt", "Pt", "Pt", "Pt", "Pt", "Pt", "Pt", "Pt", "Pt", "Pt", "Pt", "Pt", "Pt", "Pt", "Pt", "Pt", "Pt", "Pt", "Pt", "Pt", "Pt", "Pt", "Pt", "Pt", "Pt", "Pt", "Pt", "Pt", "Pt", "Pt", "Pt", "Pt", "Pt", "Pt", "Pt", "Pt", "Pt", "Pt", "Pt", "Pt", "Pt", "Pt", "Pt", "Pt", "Pt", "Pt", "Pt", "Pt", "Pt", "Pt", "Pt", "Pt", "Pt", "Pt", "Pt", "Pt", "Pt", "Pt", "Pt", "Pt", "Pt", "Pt", "Pt", "Pt", "Pt", "Pt", "Pt", "Pt", "Pt", "Pt", "Pt", "Pt", "Pt", "Pt", "Al", "Pt"], "cell": [[8.357578, -2.785859, 0.0], [2.785859, 8.357578, 0.0], [0.0, 0.0, 20.254744]], "positions": [[8.429935, 2.805352, 16.384992], [2.739328, 2.788514, 16.390879], [2.809375, 5.523573, 16.387412], [5.581523, 2.799564, 16.034104], [8.366278, 0.06693, 16.3929], [9.764729, 4.24281, 18.29265], [4.253293, 4.189813, 18.29245], [6.928172, 1.398761, 18.292485], [1.409185, 1.346579, 18.295693], [1.410287, 4.19322, 18.370642], [8.366887, -2.778641, 0.028142], [8.385357, -0.010678, 0.018856], [8.356003, 2.787323, 0.029095], [2.830643, 2.807611, 0.016961], [2.80005, 5.604701, 0.02169], [1.410867, 1.34802, 1.990472], [9.779078, 1.404774, 1.91732], [9.766616, 4.249162, 2.025989], [4.269731, 4.181048, 2.000616], [6.925807, 1.390871, 2.002542], [2.740904, 2.773345, 3.895487], [2.842746, 5.50693, 3.906244], [8.336367, -2.767544, 4.264752], [8.379902, 0.068594, 3.897522], [8.451641, 2.787007, 3.893012], [3.101997, 6.473822, 14.024589], [8.029548, -0.853911, 14.024205], [7.479425, 3.134201, 14.025363], [9.74969, 1.411575, 14.372812], [3.663163, 2.485126, 14.023956], [7.837641, 1.109769, 12.114162], [1.698079, 2.288686, 12.123967], [9.423784, 3.328596, 12.111624], [3.275324, 4.520552, 12.125211], [8.353919, -2.763564, 12.039696], [9.732861, 1.417945, 10.131682], [3.602488, 2.56512, 10.139899], [3.016841, 6.43066, 10.122731], [8.088229, -0.800275, 10.125917], [7.525453, 3.081506, 10.11389], [3.265944, 4.546893, 8.136845], [5.565063, 2.825393, 8.229537], [7.830353, 1.101806, 8.129952], [1.689094, 2.300984, 8.160804], [9.406172, 3.373358, 8.090054], [7.987544, -0.895669, 6.234747], [7.447384, 3.139239, 6.226199], [9.755198, 1.463388, 5.910317], [3.648371, 2.490061, 6.271556], [3.060166, 6.550795, 6.23827], [2.856746, 0.02256, 16.386424], [8.311134, 5.572895, 16.39056], [5.599985, -0.047184, 16.382815], [8.365075, -2.773074, 16.034637], [5.573622, 5.641223, 16.387295], [4.195907, 1.455226, 18.288205], [7.032604, -1.382206, 18.294502], [4.137557, 6.972209, 18.292028], [6.984745, 4.130172, 18.292017], [4.191598, -1.383526, 18.366502], [5.59309, 2.787675, 0.017149], [5.608437, 5.555981, 0.02412], [2.775657, -0.002203, 0.013196], [8.395204, 5.588276, 0.021503], [5.575617, 0.023193, 0.022545], [7.004799, 4.135739, 2.016494], [4.20264, -1.391047, 1.931494], [4.198555, 1.442943, 2.001971], [7.025577, -1.399421, 2.014477], [4.145689, 6.969024, 2.00571], [8.373695, 5.516786, 4.071122], [5.60691, -0.098691, 3.904436], [5.58213, 2.774253, 4.245914], [5.621885, 5.634357, 3.888572], [2.85012, 0.012086, 3.899537], [5.891215, 0.900502, 14.016104], [5.243421, 4.718658, 14.020117], [1.909618, 0.345892, 14.023692], [4.18091, -1.373723, 14.379241], [9.232719, 5.273958, 14.01921], [5.050409, 6.676883, 12.118025], [7.269465, 5.086056, 12.117296], [3.873633, 0.537294, 12.123419], [6.087835, -1.055571, 12.112657], [5.565995, 2.828912, 12.045835], [4.178304, -1.374396, 10.130163], [9.169357, 5.338768, 10.130108], [5.828415, 0.869958, 10.144121], [5.279549, 4.778947, 10.142688], [1.969413, 0.282746, 10.151526], [6.070304, -1.086609, 8.131386], [8.340057, -2.750351, 8.22386], [5.040893, 6.678046, 8.15365], [7.270383, 5.089108, 8.112234], [3.86315, 0.541032, 8.174771], [5.22353, 4.705652, 6.241616], [1.904289, 0.365695, 6.260143], [4.167867, -1.401199, 5.922949], [9.239308, 5.309772, 6.355998], [5.853019, 0.869733, 6.259601]]}, "relaxed_by_dft_angstrom": {"symbols": ["Pt", "Pt", "Pt", "Pt", "Pt", "Pt", "Pt", "Pt", "Pt", "Pt", "Pt", "Pt", "Pt", "Pt", "Pt", "Pt", "Pt", "Pt", "Pt", "Pt", "Pt", "Pt", "Pt", "Pt", "Pt", "Pt", "Pt", "Pt", "Pt", "Pt", "Pt", "Pt", "Pt", "Pt", "Pt", "Pt", "Pt", "Pt", "Pt", "Pt", "Pt", "Pt", "Pt", "Pt", "Pt", "Pt", "Pt", "Pt", "Pt", "Pt", "Pt", "Pt", "Pt", "Pt", "Pt", "Pt", "Pt", "Pt", "Pt", "Pt", "Pt", "Pt", "Pt", "Pt", "Pt", "Pt", "Pt", "Pt", "Pt", "Pt", "Pt", "Pt", "Pt", "Pt", "Pt", "Pt", "Pt", "Pt", "Pt", "Pt", "Pt", "Pt", "Pt", "Pt", "Pt", "Pt", "Pt", "Pt", "Pt", "Pt", "Pt", "Pt", "Pt", "Pt", "Pt", "Pt", "Pt", "Pt", "Al", "Pt"], "cell": [[8.357578, -2.785859, 0.0], [2.785859, 8.357578, 0.0], [0.0, 0.0, 20.254744]], "positions": [[8.423066, 2.808547, 16.388059], [2.735601, 2.7902, 16.389171], [2.803827, 5.527138, 16.389348], [5.581893, 2.803982, 16.033629], [8.358769, 0.069297, 16.391694], [9.76217, 4.244985, 18.291589], [4.251167, 4.189183, 18.290673], [6.927311, 1.401282, 18.295724], [1.401475, 1.353503, 18.29396], [1.411017, 4.198269, 18.369483], [8.363246, -2.776333, 0.025452], [8.381408, -0.00862, 0.018721], [8.354716, 2.790806, 0.028409], [2.827445, 2.808844, 0.014281], [2.799983, 5.605036, 0.021106], [1.400755, 1.351583, 1.993081], [9.774729, 1.400644, 1.917549], [9.767228, 4.242951, 2.025409], [4.259082, 4.18083, 2.002322], [6.921256, 1.389819, 2.001254], [2.729211, 2.779697, 3.902598], [2.830628, 5.517141, 3.900481], [8.313832, -2.771491, 4.275038], [8.365531, 0.060544, 3.901421], [8.428912, 2.775792, 3.884256], [3.099238, 6.47202, 14.026652], [8.040198, -0.853224, 14.0203], [7.48521, 3.13485, 14.022987], [9.75059, 1.409973, 14.372545], [3.664543, 2.484984, 14.025828], [7.838817, 1.113484, 12.110321], [1.699982, 2.286745, 12.124144], [9.427992, 3.332394, 12.110127], [3.273712, 4.517748, 12.129433], [8.358871, -2.761966, 12.036933], [9.7363, 1.423642, 10.130294], [3.605451, 2.563837, 10.145525], [3.021104, 6.428447, 10.128385], [8.092196, -0.797279, 10.123549], [7.533995, 3.088917, 10.107056], [3.271855, 4.532372, 8.143894], [5.568628, 2.821541, 8.233732], [7.836265, 1.11464, 8.132381], [1.692443, 2.296501, 8.164141], [9.424033, 3.381823, 8.067936], [8.007565, -0.881226, 6.248946], [7.451931, 3.139752, 6.225053], [9.762175, 1.460223, 5.90406], [3.6514, 2.486159, 6.271047], [3.093313, 6.527551, 6.245842], [2.848418, 0.022264, 16.391474], [8.307413, 5.574923, 16.389099], [5.593368, -0.041166, 16.384802], [8.361675, -2.770421, 16.034961], [5.57083, 5.641626, 16.387561], [4.1934, 1.455159, 18.2871], [7.025666, -1.381847, 18.292547], [4.137019, 6.975826, 18.294109], [6.979687, 4.134933, 18.294225], [4.190195, -1.380798, 18.367913], [5.587185, 2.786043, 0.018589], [5.607418, 5.557746, 0.021533], [2.773785, 0.003964, 0.012849], [8.393026, 5.587945, 0.026742], [5.573983, 0.022769, 0.025261], [6.99401, 4.138116, 2.014661], [4.197961, -1.388078, 1.934305], [4.189747, 1.445097, 2.008524], [7.020324, -1.402756, 2.018376], [4.147798, 6.970944, 1.999698], [8.374511, 5.50919, 4.05741], [5.587867, -0.095745, 3.905927], [5.57383, 2.768582, 4.242884], [5.612124, 5.627283, 3.888977], [2.831634, 0.006641, 3.899657], [5.897877, 0.899205, 14.015714], [5.247116, 4.719895, 14.021071], [1.915491, 0.337871, 14.024371], [4.185975, -1.374115, 14.379817], [9.235816, 5.278891, 14.019411], [5.053018, 6.67721, 12.12149], [7.272895, 5.086646, 12.116863], [3.881991, 0.535867, 12.127986], [6.095172, -1.060653, 12.111764], [5.569074, 2.834262, 12.047695], [4.188264, -1.377176, 10.130994], [9.174376, 5.336744, 10.122796], [5.837205, 0.8661, 10.145591], [5.287414, 4.779299, 10.145413], [1.975863, 0.2804, 10.154158], [6.077175, -1.094837, 8.119736], [8.342687, -2.754514, 8.21829], [5.041982, 6.677353, 8.16493], [7.27337, 5.091063, 8.098637], [3.87481, 0.540621, 8.180946], [5.226894, 4.698914, 6.245609], [1.915223, 0.359666, 6.267815], [4.164149, -1.409559, 5.926377], [9.252932, 5.321149, 6.332165], [5.858761, 0.870624, 6.259884]]}}], "run_times": ["r²SCAN equation of state in the DFT code (1 atoms): 10 s on 16 vCPUs (Intel Xeon).", "vibrations with the learned potential PET-OMat (108 atoms): 93 s on 16 vCPUs (AMD EPYC).", "search for sites, and vibrations, with the learned potential PET-OMat, 4 runs (88 to 108 atoms): 111 to 187 s each on 16 vCPUs (AMD EPYC, Intel Xeon).", "r²SCAN relaxation, 13 runs (88 to 108 atoms): 51 to 952 s each on 16 vCPUs (AMD EPYC, Intel Xeon).", "search for the boundary's structure with the learned potential PET-OMat, 3 runs (88 to 100 atoms): 73 to 100 s each on 16 vCPUs (AMD EPYC).", "r²SCAN relaxation, 2 runs (100 atoms): 319 to 1,258 s each on 60 vCPUs (AMD EPYC, Intel Xeon)."]}